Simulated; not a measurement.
{"material": "Cu in W at 450 K", "family": "solutes at the grain boundaries of liners, plugs and other chip metals", "design": {"metal": "W", "solute": "Cu", "kelvin": 450}, "subject": "A solute's segregation to high-angle grain boundaries of a metal", "method": "The DFT code: r²SCAN with PAW at 420 eV and Gaussian smearing of 0.2 eV, extrapolated to none, with spin where the host is Co, and a starting spin on solutes that may keep one. One solute lies in a crystal of 96 to 128 atoms, or at one of three high-angle boundaries in a periodic bicrystal of 80 to 112. The learned potential PET-OMat (or PET-MAD, for Ti, and for O and F in Co, Mo and W) picks up to four sites at each, and DFT relaxes them. The boundaries' widths, the harmonic vibrations and the thermal expansion come from such a potential. White and Coghlan's isotherm combines the sites. Each energy is corrected, from DFT's stress, for the strain that the cell would release if the grain could swell or the boundary widen. The boundary's stiffness is the potential's.", "check_against_measurements": {"summary": "No usable free energy of one solute was found measured in any of these metals, so the checks are on others. On fourteen pairs in Cu, Ni, Al, Pt and Nb, the change between two solutes was 0.28 eV off, against 0.46 for predicting no change, and on ten in Fe it was 0.55 against 0.35, mostly since P and S were 1.1 and 0.7 eV too strong, with nearly every large change in the right direction. The measured values were about 0.6 of ours, so the error grows with the strength. Four pairs in hcp metals were checked, which is too few for a verdict. Ca and Y in Mg (−0.37 and −0.25 eV) were near the −0.32 and −0.27 that we derived from single boundaries' profiles (Mouhib 2024, whose own value from the peak is about −0.16, and Robson 2016). Co and Cr in Zr were too strong by 1.2 and 0.5 eV, against tracer diffusion's −0.07 and 0 (Corvalán Moya 2007), and the cause is unchecked. In an as-grown Ru film, which needn't be at equilibrium, one impurity that segregates in our calculation wasn't enriched at the boundaries (Wang and co-workers). Nothing checks the deepest site or the added volume, and the clean boundaries' energies, which the reports print, failed a check against hot metals, by threefold in W and Mo.", "properties": {"free energy of segregation to the boundaries": {"bar": "unchecked", "least_change_taken_as_resolved": "0.7 eV"}}, "failed": {"a clean boundary's energy": "an error in a change of 0.60 in the logarithm, against a bar of 0.30 and 0.50 for predicting no change"}}, "limits": "Three ordered boundaries stand for a polycrystal's. The sites fill independently, so solutes neither attract nor repel one another, beyond their own images 5 to 10 Å away. Whether the solute would dissolve or precipitate isn't tested. A site is set aside if the boundary rebuilds around it and stays so without the solute. In the small cell one grain can slide about 1 Å towards a solute. Such sites are kept, and their number is rough. A solute with no preference comes out near −0.05 eV, since the sites that are counted can make several monolayers. The boundaries in Ti, hcp Co and Au include twins or other boundaries of low energy, since some that are more general rebuild in the potential. r²SCAN in the DFT code gives hcp Co a fault of −75 mJ/m², against a measured 27 (Korner 1983), and magnetises Pd, which is held nonmagnetic here. The causes are unchecked. A solute with spin starts from one state in each cell, and no lower one is sought. In test cells of non-magnetic metals, of which only Cu's had a grain boundary, other starts lowered none by more than 0.13 eV, except Co in Au (0.7 eV). At the twist boundaries of Ti and hcp Co, the k-mesh lacks some of the cell's symmetry along its long axis, which the DFT code may warn of. The effect wasn't measured.", "values": [{"property": "volume that one dissolved atom adds", "value": -3.034, "unit": "Å³"}, {"property": "free energy of segregation to the boundaries", "value": -1.254, "unit": "eV"}, {"property": "segregation energy at the deepest site that was calculated", "value": -1.633, "unit": "eV"}], "free_energy_of_segregation_eV_by_kelvin": {"400": -1.249, "500": -1.256, "600": -1.249, "700": -1.237, "800": -1.221, "900": -1.205}, "report": "W is bcc here, with a = 3.169 Å and a bulk modulus of 320 GPa.\nIn the grain, Cu (in place of one W, 14 neighbours at 2.75–3.13 Å and the next at 4.48) changes the volume by -3.03 Å³, or -19% of one W atom's. The learned potential PET-OMat relaxed that cell, and r²SCAN relaxed it further.\nThe energy to move one Cu from the grain to each site, without vibrations, so that a negative one attracts it. The learned potential PET-OMat picked and first relaxed these sites, and r²SCAN in the DFT code relaxed them further wherever its forces asked for that. A site's number names a place in that clean boundary, and is the same for every solute in this metal. Its count can take in other sites that are nearly alike.\n  Σ3(111) tilt, clean 2.58 J/m² at 0 K:\n    -1.52 eV, counted as 5.7 sites/nm² (interstitial, 11 neighbours at 2.30–2.86 Å and the next at 3.95)\n    -1.17 eV, counted as 11.5 sites/nm² (in place of one W, 0.1 Å from site 1, with like sites only 2.49 Å apart, 11 neighbours at 2.44–2.94 Å and the next at 4.19)\n  Σ5(310) tilt, clean 2.38 J/m² at 0 K:\n    -0.73 eV, counted as 6.3 sites/nm² (interstitial, 9 neighbours at 2.36–3.08 Å and the next at 3.75)\n    -0.71 eV, counted as 12.6 sites/nm² (in place of one W, 0.3 Å from site 1, with like sites only 2.57 Å apart, 10 neighbours at 2.56–2.98 Å and the next at 3.36)\n    -0.34 eV, counted as 12.6 sites/nm² (in place of one W, 0.1 Å from site 3, 13 neighbours at 2.65–3.21 Å and the next at 4.15)\n  Σ5(210) tilt, clean 2.93 J/m² at 0 K:\n    -1.63 eV, counted as 4.5 sites/nm² (interstitial, 10 neighbours at 2.42–3.02 Å and the next at 3.97)\n    -1.19 eV, counted as 4.5 sites/nm² (in place of one W, 0.1 Å from site 4, 12 neighbours at 2.53–3.21 Å and the next at 4.08)\n    -1.16 eV, counted as 4.5 sites/nm² (in place of one W, 0.1 Å from site 1, 12 neighbours at 2.54–3.25 Å and the next at 4.07)\n    Sites set aside, since the metal stayed rebuilt in the potential once the solute was gone: 2.\nTo the three boundaries together, at 450 K and a quarter of a monolayer, the free energy of segregation is -1.25 eV. It would be -1.28 without the vibrations and thermal expansion, which are the learned potential's, on the structures that it relaxed.", "cells": [{"cell": "clean grain", "k_mesh": [6, 6, 6], "energy_eV": -1330853.9643856292, "stress_GPa": [[0.0317, 0.0, -0.0], [0.0, 0.0317, 0.0], [-0.0, 0.0, 0.0317]], "total_site_moment_bohr_magnetons": 0.0, "start_made_by": "the ideal lattice", "start_angstrom": {"symbols": ["W", "W", "W", "W", "W", "W", "W", "W", "W", "W", "W", "W", "W", "W", "W", "W", "W", "W", "W", "W", "W", "W", "W", "W", "W", "W", "W", "W", "W", "W", "W", "W", "W", "W", "W", "W", "W", "W", "W", "W", "W", "W", "W", "W", "W", "W", "W", "W", "W", "W", "W", "W", "W", "W", "W", "W", "W", "W", "W", "W", "W", "W", "W", "W", "W", "W", "W", "W", "W", "W", "W", "W", "W", "W", "W", "W", "W", "W", "W", "W", "W", "W", "W", "W", "W", "W", "W", "W", "W", "W", "W", "W", "W", "W", "W", "W", "W", "W", "W", "W", "W", "W", "W", "W", "W", "W", "W", "W", "W", "W", "W", "W", "W", "W", "W", "W", "W", "W", "W", "W", "W", "W", "W", "W", "W", "W", "W", "W"], "cell": [[12.6752, 0.0, 0.0], [0.0, 12.6752, 0.0], [0.0, 0.0, 12.6752]], "positions": [[0.0, 0.0, 0.0], [1.5844, 1.5844, 1.5844], [0.0, 0.0, 3.1688], [1.5844, 1.5844, 4.7532], [0.0, 0.0, 6.3376], [1.5844, 1.5844, 7.922], [0.0, 0.0, 9.5064], [1.5844, 1.5844, 11.0908], [0.0, 3.1688, 0.0], [1.5844, 4.7532, 1.5844], [0.0, 3.1688, 3.1688], [1.5844, 4.7532, 4.7532], [0.0, 3.1688, 6.3376], [1.5844, 4.7532, 7.922], [0.0, 3.1688, 9.5064], [1.5844, 4.7532, 11.0908], [0.0, 6.3376, 0.0], [1.5844, 7.922, 1.5844], [0.0, 6.3376, 3.1688], [1.5844, 7.922, 4.7532], [0.0, 6.3376, 6.3376], [1.5844, 7.922, 7.922], [0.0, 6.3376, 9.5064], [1.5844, 7.922, 11.0908], [0.0, 9.5064, 0.0], [1.5844, 11.0908, 1.5844], [0.0, 9.5064, 3.1688], [1.5844, 11.0908, 4.7532], [0.0, 9.5064, 6.3376], [1.5844, 11.0908, 7.922], [0.0, 9.5064, 9.5064], [1.5844, 11.0908, 11.0908], [3.1688, 0.0, 0.0], [4.7532, 1.5844, 1.5844], [3.1688, 0.0, 3.1688], [4.7532, 1.5844, 4.7532], [3.1688, 0.0, 6.3376], [4.7532, 1.5844, 7.922], [3.1688, 0.0, 9.5064], [4.7532, 1.5844, 11.0908], [3.1688, 3.1688, 0.0], [4.7532, 4.7532, 1.5844], [3.1688, 3.1688, 3.1688], [4.7532, 4.7532, 4.7532], [3.1688, 3.1688, 6.3376], [4.7532, 4.7532, 7.922], [3.1688, 3.1688, 9.5064], [4.7532, 4.7532, 11.0908], [3.1688, 6.3376, 0.0], [4.7532, 7.922, 1.5844], [3.1688, 6.3376, 3.1688], [4.7532, 7.922, 4.7532], [3.1688, 6.3376, 6.3376], [4.7532, 7.922, 7.922], [3.1688, 6.3376, 9.5064], [4.7532, 7.922, 11.0908], [3.1688, 9.5064, 0.0], [4.7532, 11.0908, 1.5844], [3.1688, 9.5064, 3.1688], [4.7532, 11.0908, 4.7532], [3.1688, 9.5064, 6.3376], [4.7532, 11.0908, 7.922], [3.1688, 9.5064, 9.5064], [4.7532, 11.0908, 11.0908], [6.3376, 0.0, 0.0], [7.922, 1.5844, 1.5844], [6.3376, 0.0, 3.1688], [7.922, 1.5844, 4.7532], [6.3376, 0.0, 6.3376], [7.922, 1.5844, 7.922], [6.3376, 0.0, 9.5064], [7.922, 1.5844, 11.0908], [6.3376, 3.1688, 0.0], [7.922, 4.7532, 1.5844], [6.3376, 3.1688, 3.1688], [7.922, 4.7532, 4.7532], [6.3376, 3.1688, 6.3376], [7.922, 4.7532, 7.922], [6.3376, 3.1688, 9.5064], [7.922, 4.7532, 11.0908], [6.3376, 6.3376, 0.0], [7.922, 7.922, 1.5844], [6.3376, 6.3376, 3.1688], [7.922, 7.922, 4.7532], [6.3376, 6.3376, 6.3376], [7.922, 7.922, 7.922], [6.3376, 6.3376, 9.5064], [7.922, 7.922, 11.0908], [6.3376, 9.5064, 0.0], [7.922, 11.0908, 1.5844], [6.3376, 9.5064, 3.1688], [7.922, 11.0908, 4.7532], [6.3376, 9.5064, 6.3376], [7.922, 11.0908, 7.922], [6.3376, 9.5064, 9.5064], [7.922, 11.0908, 11.0908], [9.5064, 0.0, 0.0], [11.0908, 1.5844, 1.5844], [9.5064, 0.0, 3.1688], [11.0908, 1.5844, 4.7532], [9.5064, 0.0, 6.3376], [11.0908, 1.5844, 7.922], [9.5064, 0.0, 9.5064], [11.0908, 1.5844, 11.0908], [9.5064, 3.1688, 0.0], [11.0908, 4.7532, 1.5844], [9.5064, 3.1688, 3.1688], [11.0908, 4.7532, 4.7532], [9.5064, 3.1688, 6.3376], [11.0908, 4.7532, 7.922], [9.5064, 3.1688, 9.5064], [11.0908, 4.7532, 11.0908], [9.5064, 6.3376, 0.0], [11.0908, 7.922, 1.5844], [9.5064, 6.3376, 3.1688], [11.0908, 7.922, 4.7532], [9.5064, 6.3376, 6.3376], [11.0908, 7.922, 7.922], [9.5064, 6.3376, 9.5064], [11.0908, 7.922, 11.0908], [9.5064, 9.5064, 0.0], [11.0908, 11.0908, 1.5844], [9.5064, 9.5064, 3.1688], [11.0908, 11.0908, 4.7532], [9.5064, 9.5064, 6.3376], [11.0908, 11.0908, 7.922], [9.5064, 9.5064, 9.5064], [11.0908, 11.0908, 11.0908]]}, "relaxed_by_dft_angstrom": {"symbols": ["W", "W", "W", "W", "W", "W", "W", "W", "W", "W", "W", "W", "W", "W", "W", "W", "W", "W", "W", "W", "W", "W", "W", "W", "W", "W", "W", "W", "W", "W", "W", "W", "W", "W", "W", "W", "W", "W", "W", "W", "W", "W", "W", "W", "W", "W", "W", "W", "W", "W", "W", "W", "W", "W", "W", "W", "W", "W", "W", "W", "W", "W", "W", "W", "W", "W", "W", "W", "W", "W", "W", "W", "W", "W", "W", "W", "W", "W", "W", "W", "W", "W", "W", "W", "W", "W", "W", "W", "W", "W", "W", "W", "W", "W", "W", "W", "W", "W", "W", "W", "W", "W", "W", "W", "W", "W", "W", "W", "W", "W", "W", "W", "W", "W", "W", "W", "W", "W", "W", "W", "W", "W", "W", "W", "W", "W", "W", "W"], "cell": [[12.6752, 0.0, 0.0], [0.0, 12.6752, 0.0], [0.0, 0.0, 12.6752]], "positions": [[-0.0, -0.0, -0.0], [1.5844, 1.5844, 1.5844], [-0.0, -0.0, 3.1688], [1.5844, 1.5844, 4.7532], [-0.0, -0.0, 6.3376], [1.5844, 1.5844, 7.922], [-0.0, -0.0, 9.5064], [1.5844, 1.5844, 11.0908], [-0.0, 3.1688, -0.0], [1.5844, 4.7532, 1.5844], [-0.0, 3.1688, 3.1688], [1.5844, 4.7532, 4.7532], [-0.0, 3.1688, 6.3376], [1.5844, 4.7532, 7.922], [-0.0, 3.1688, 9.5064], [1.5844, 4.7532, 11.0908], [-0.0, 6.3376, -0.0], [1.5844, 7.922, 1.5844], [-0.0, 6.3376, 3.1688], [1.5844, 7.922, 4.7532], [-0.0, 6.3376, 6.3376], [1.5844, 7.922, 7.922], [-0.0, 6.3376, 9.5064], [1.5844, 7.922, 11.0908], [-0.0, 9.5064, -0.0], [1.5844, 11.0908, 1.5844], [-0.0, 9.5064, 3.1688], [1.5844, 11.0908, 4.7532], [-0.0, 9.5064, 6.3376], [1.5844, 11.0908, 7.922], [-0.0, 9.5064, 9.5064], [1.5844, 11.0908, 11.0908], [3.1688, -0.0, -0.0], [4.7532, 1.5844, 1.5844], [3.1688, -0.0, 3.1688], [4.7532, 1.5844, 4.7532], [3.1688, -0.0, 6.3376], [4.7532, 1.5844, 7.922], [3.1688, -0.0, 9.5064], [4.7532, 1.5844, 11.0908], [3.1688, 3.1688, -0.0], [4.7532, 4.7532, 1.5844], [3.1688, 3.1688, 3.1688], [4.7532, 4.7532, 4.7532], [3.1688, 3.1688, 6.3376], [4.7532, 4.7532, 7.922], [3.1688, 3.1688, 9.5064], [4.7532, 4.7532, 11.0908], [3.1688, 6.3376, -0.0], [4.7532, 7.922, 1.5844], [3.1688, 6.3376, 3.1688], [4.7532, 7.922, 4.7532], [3.1688, 6.3376, 6.3376], [4.7532, 7.922, 7.922], [3.1688, 6.3376, 9.5064], [4.7532, 7.922, 11.0908], [3.1688, 9.5064, -0.0], [4.7532, 11.0908, 1.5844], [3.1688, 9.5064, 3.1688], [4.7532, 11.0908, 4.7532], [3.1688, 9.5064, 6.3376], [4.7532, 11.0908, 7.922], [3.1688, 9.5064, 9.5064], [4.7532, 11.0908, 11.0908], [6.3376, -0.0, -0.0], [7.922, 1.5844, 1.5844], [6.3376, -0.0, 3.1688], [7.922, 1.5844, 4.7532], [6.3376, -0.0, 6.3376], [7.922, 1.5844, 7.922], [6.3376, -0.0, 9.5064], [7.922, 1.5844, 11.0908], [6.3376, 3.1688, -0.0], [7.922, 4.7532, 1.5844], [6.3376, 3.1688, 3.1688], [7.922, 4.7532, 4.7532], [6.3376, 3.1688, 6.3376], [7.922, 4.7532, 7.922], [6.3376, 3.1688, 9.5064], [7.922, 4.7532, 11.0908], [6.3376, 6.3376, -0.0], [7.922, 7.922, 1.5844], [6.3376, 6.3376, 3.1688], [7.922, 7.922, 4.7532], [6.3376, 6.3376, 6.3376], [7.922, 7.922, 7.922], [6.3376, 6.3376, 9.5064], [7.922, 7.922, 11.0908], [6.3376, 9.5064, -0.0], [7.922, 11.0908, 1.5844], [6.3376, 9.5064, 3.1688], [7.922, 11.0908, 4.7532], [6.3376, 9.5064, 6.3376], [7.922, 11.0908, 7.922], [6.3376, 9.5064, 9.5064], [7.922, 11.0908, 11.0908], [9.5064, -0.0, -0.0], [11.0908, 1.5844, 1.5844], [9.5064, -0.0, 3.1688], [11.0908, 1.5844, 4.7532], [9.5064, -0.0, 6.3376], [11.0908, 1.5844, 7.922], [9.5064, -0.0, 9.5064], [11.0908, 1.5844, 11.0908], [9.5064, 3.1688, -0.0], [11.0908, 4.7532, 1.5844], [9.5064, 3.1688, 3.1688], [11.0908, 4.7532, 4.7532], [9.5064, 3.1688, 6.3376], [11.0908, 4.7532, 7.922], [9.5064, 3.1688, 9.5064], [11.0908, 4.7532, 11.0908], [9.5064, 6.3376, -0.0], [11.0908, 7.922, 1.5844], [9.5064, 6.3376, 3.1688], [11.0908, 7.922, 4.7532], [9.5064, 6.3376, 6.3376], [11.0908, 7.922, 7.922], [9.5064, 6.3376, 9.5064], [11.0908, 7.922, 11.0908], [9.5064, 9.5064, -0.0], [11.0908, 11.0908, 1.5844], [9.5064, 9.5064, 3.1688], [11.0908, 11.0908, 4.7532], [9.5064, 9.5064, 6.3376], [11.0908, 11.0908, 7.922], [9.5064, 9.5064, 9.5064], [11.0908, 11.0908, 11.0908]]}}, {"cell": "grain with one Cu", "site": "in place of one W, 14 neighbours at 2.75–3.13 Å and the next at 4.48", "energy_from_the_grain_eV": 0.0, "k_mesh": [6, 6, 6], "energy_eV": -1327086.3843863294, "stress_GPa": [[0.5081, 0.0, -0.0], [0.0, 0.5081, -0.0], [-0.0, -0.0, 0.5081]], "total_site_moment_bohr_magnetons": 0.0, "start_made_by": "relaxation in the learned potential PET-OMat", "start_angstrom": {"symbols": ["Cu", "W", "W", "W", "W", "W", "W", "W", "W", "W", "W", "W", "W", "W", "W", "W", "W", "W", "W", "W", "W", "W", "W", "W", "W", "W", "W", "W", "W", "W", "W", "W", "W", "W", "W", "W", "W", "W", "W", "W", "W", "W", "W", "W", "W", "W", "W", "W", "W", "W", "W", "W", "W", "W", "W", "W", "W", "W", "W", "W", "W", "W", "W", "W", "W", "W", "W", "W", "W", "W", "W", "W", "W", "W", "W", "W", "W", "W", "W", "W", "W", "W", "W", "W", "W", "W", "W", "W", "W", "W", "W", "W", "W", "W", "W", "W", "W", "W", "W", "W", "W", "W", "W", "W", "W", "W", "W", "W", "W", "W", "W", "W", "W", "W", "W", "W", "W", "W", "W", "W", "W", "W", "W", "W", "W", "W", "W", "W"], "cell": [[12.6752, 0.0, 0.0], [0.0, 12.6752, 0.0], [0.0, 0.0, 12.6752]], "positions": [[0.000457, 0.001355, 0.004553], [1.585884, 1.586783, 1.58998], [0.000457, 0.001355, 3.14349], [1.5839, 1.584798, 4.758401], [0.000457, 0.001355, 6.342153], [1.5839, 1.584798, 7.925904], [0.000457, 0.001355, 9.540816], [1.585884, 1.586783, 11.094326], [0.000457, 3.140292, 0.004553], [1.5839, 4.755204, 1.587995], [0.000457, 3.166337, 3.169534], [1.583452, 4.752638, 4.755835], [0.000457, 3.168077, 6.342153], [1.583452, 4.752638, 7.92847], [0.000457, 3.166337, 9.514771], [1.5839, 4.755204, 11.09631], [0.000457, 6.338955, 0.004553], [1.5839, 7.922707, 1.587995], [0.000457, 6.338955, 3.171274], [1.583452, 7.925273, 4.755835], [0.000457, 6.338955, 6.342153], [1.583452, 7.925273, 7.92847], [0.000457, 6.338955, 9.513031], [1.5839, 7.922707, 11.09631], [0.000457, 9.537619, 0.004553], [1.585884, 11.091128, 1.58998], [0.000457, 9.511574, 3.169534], [1.5839, 11.093113, 4.758401], [0.000457, 9.509834, 6.342153], [1.5839, 11.093113, 7.925904], [0.000457, 9.511574, 9.514771], [1.585884, 11.091128, 11.094326], [3.139394, 0.001355, 0.004553], [4.754306, 1.584798, 1.587995], [3.165438, 0.001355, 3.169534], [4.75174, 1.58435, 4.755835], [3.167179, 0.001355, 6.342153], [4.75174, 1.58435, 7.92847], [3.165438, 0.001355, 9.514771], [4.754306, 1.584798, 11.09631], [3.165438, 3.166337, 0.004553], [4.75174, 4.752638, 1.587547], [3.167924, 3.168822, 3.17202], [4.752916, 4.753815, 4.757012], [3.168128, 3.169026, 6.342153], [4.752916, 4.753815, 7.927294], [3.167924, 3.168822, 9.512286], [4.75174, 4.752638, 11.096758], [3.167179, 6.338955, 0.004553], [4.75174, 7.925273, 1.587547], [3.168128, 6.338955, 3.172224], [4.752916, 7.924096, 4.757012], [3.169835, 6.338955, 6.342153], [4.752916, 7.924096, 7.927294], [3.168128, 6.338955, 9.512082], [4.75174, 7.925273, 11.096758], [3.165438, 9.511574, 0.004553], [4.754306, 11.093113, 1.587995], [3.167924, 9.509089, 3.17202], [4.75174, 11.093561, 4.755835], [3.168128, 9.508885, 6.342153], [4.75174, 11.093561, 7.92847], [3.167924, 9.509089, 9.512286], [4.754306, 11.093113, 11.09631], [6.338057, 0.001355, 0.004553], [7.921808, 1.584798, 1.587995], [6.338057, 0.001355, 3.171274], [7.924375, 1.58435, 4.755835], [6.338057, 0.001355, 6.342153], [7.924375, 1.58435, 7.92847], [6.338057, 0.001355, 9.513031], [7.921808, 1.584798, 11.09631], [6.338057, 3.168077, 0.004553], [7.924375, 4.752638, 1.587547], [6.338057, 3.169026, 3.172224], [7.923198, 4.753815, 4.757012], [6.338057, 3.170733, 6.342153], [7.923198, 4.753815, 7.927294], [6.338057, 3.169026, 9.512082], [7.924375, 4.752638, 11.096758], [6.338057, 6.338955, 0.004553], [7.924375, 7.925273, 1.587547], [6.338057, 6.338955, 3.173931], [7.923198, 7.924096, 4.757012], [6.338057, 6.338955, 6.342153], [7.923198, 7.924096, 7.927294], [6.338057, 6.338955, 9.510375], [7.924375, 7.925273, 11.096758], [6.338057, 9.509834, 0.004553], [7.921808, 11.093113, 1.587995], [6.338057, 9.508885, 3.172224], [7.924375, 11.093561, 4.755835], [6.338057, 9.507177, 6.342153], [7.924375, 11.093561, 7.92847], [6.338057, 9.508885, 9.512082], [7.921808, 11.093113, 11.09631], [9.53672, 0.001355, 0.004553], [11.09023, 1.586783, 1.58998], [9.510676, 0.001355, 3.169534], [11.092215, 1.584798, 4.758401], [9.508936, 0.001355, 6.342153], [11.092215, 1.584798, 7.925904], [9.510676, 0.001355, 9.514771], [11.09023, 1.586783, 11.094326], [9.510676, 3.166337, 0.004553], [11.092215, 4.755204, 1.587995], [9.50819, 3.168822, 3.17202], [11.092663, 4.752638, 4.755835], [9.507986, 3.169026, 6.342153], [11.092663, 4.752638, 7.92847], [9.50819, 3.168822, 9.512286], [11.092215, 4.755204, 11.09631], [9.508936, 6.338955, 0.004553], [11.092215, 7.922707, 1.587995], [9.507986, 6.338955, 3.172224], [11.092663, 7.925273, 4.755835], [9.506279, 6.338955, 6.342153], [11.092663, 7.925273, 7.92847], [9.507986, 6.338955, 9.512082], [11.092215, 7.922707, 11.09631], [9.510676, 9.511574, 0.004553], [11.09023, 11.091128, 1.58998], [9.50819, 9.509089, 3.17202], [11.092215, 11.093113, 4.758401], [9.507986, 9.508885, 6.342153], [11.092215, 11.093113, 7.925904], [9.50819, 9.509089, 9.512286], [11.09023, 11.091128, 11.094326]]}, "relaxed_by_dft_angstrom": {"symbols": ["Cu", "W", "W", "W", "W", "W", "W", "W", "W", "W", "W", "W", "W", "W", "W", "W", "W", "W", "W", "W", "W", "W", "W", "W", "W", "W", "W", "W", "W", "W", "W", "W", "W", "W", "W", "W", "W", "W", "W", "W", "W", "W", "W", "W", "W", "W", "W", "W", "W", "W", "W", "W", "W", "W", "W", "W", "W", "W", "W", "W", "W", "W", "W", "W", "W", "W", "W", "W", "W", "W", "W", "W", "W", "W", "W", "W", "W", "W", "W", "W", "W", "W", "W", "W", "W", "W", "W", "W", "W", "W", "W", "W", "W", "W", "W", "W", "W", "W", "W", "W", "W", "W", "W", "W", "W", "W", "W", "W", "W", "W", "W", "W", "W", "W", "W", "W", "W", "W", "W", "W", "W", "W", "W", "W", "W", "W", "W", "W"], "cell": [[12.6752, 0.0, 0.0], [0.0, 12.6752, 0.0], [0.0, 0.0, 12.6752]], "positions": [[0.000457, 0.001355, 0.004553], [1.58913, 1.590028, 1.593225], [0.000457, 0.001355, 3.132931], [1.584038, 1.584936, 4.759554], [0.000457, 0.001355, 6.342153], [1.584038, 1.584936, 7.924752], [0.000457, 0.001355, 9.551374], [1.58913, 1.590028, 11.09108], [0.000457, 3.129734, 0.004553], [1.584038, 4.756357, 1.588133], [0.000457, 3.168619, 3.171817], [1.583516, 4.753551, 4.756748], [0.000457, 3.168816, 6.342153], [1.583516, 4.753551, 7.927557], [0.000457, 3.168619, 9.512489], [1.584038, 4.756357, 11.096172], [0.000457, 6.338955, 0.004553], [1.584038, 7.921554, 1.588133], [0.000457, 6.338955, 3.172013], [1.583516, 7.92436, 4.756748], [0.000457, 6.338955, 6.342153], [1.583516, 7.92436, 7.927557], [0.000457, 6.338955, 9.512292], [1.584038, 7.921554, 11.096172], [0.000457, 9.548177, 0.004553], [1.58913, 11.087883, 1.593225], [0.000457, 9.509291, 3.171817], [1.584038, 11.092975, 4.759554], [0.000457, 9.509095, 6.342153], [1.584038, 11.092975, 7.924752], [0.000457, 9.509291, 9.512489], [1.58913, 11.087883, 11.09108], [3.128836, 0.001355, 0.004553], [4.755458, 1.584936, 1.588133], [3.167721, 0.001355, 3.171817], [4.752653, 1.584415, 4.756748], [3.167917, 0.001355, 6.342153], [4.752653, 1.584415, 7.927557], [3.167721, 0.001355, 9.512489], [4.755458, 1.584936, 11.096172], [3.167721, 3.168619, 0.004553], [4.752653, 4.753551, 1.587612], [3.168604, 3.169503, 3.1727], [4.752658, 4.753557, 4.756754], [3.168482, 3.16938, 6.342153], [4.752658, 4.753557, 7.927551], [3.168604, 3.169503, 9.511606], [4.752653, 4.753551, 11.096694], [3.167917, 6.338955, 0.004553], [4.752653, 7.92436, 1.587612], [3.168482, 6.338955, 3.172578], [4.752658, 7.924354, 4.756754], [3.169745, 6.338955, 6.342153], [4.752658, 7.924354, 7.927551], [3.168482, 6.338955, 9.511728], [4.752653, 7.92436, 11.096694], [3.167721, 9.509291, 0.004553], [4.755458, 11.092975, 1.588133], [3.168604, 9.508408, 3.1727], [4.752653, 11.093496, 4.756748], [3.168482, 9.50853, 6.342153], [4.752653, 11.093496, 7.927557], [3.168604, 9.508408, 9.511606], [4.755458, 11.092975, 11.096172], [6.338057, 0.001355, 0.004553], [7.920656, 1.584936, 1.588133], [6.338057, 0.001355, 3.172013], [7.923462, 1.584415, 4.756748], [6.338057, 0.001355, 6.342153], [7.923462, 1.584415, 7.927557], [6.338057, 0.001355, 9.512292], [7.920656, 1.584936, 11.096172], [6.338057, 3.168816, 0.004553], [7.923462, 4.753551, 1.587612], [6.338057, 3.16938, 3.172578], [7.923456, 4.753557, 4.756754], [6.338057, 3.170643, 6.342153], [7.923456, 4.753557, 7.927551], [6.338057, 3.16938, 9.511728], [7.923462, 4.753551, 11.096694], [6.338057, 6.338955, 0.004553], [7.923462, 7.92436, 1.587612], [6.338057, 6.338955, 3.17384], [7.923456, 7.924354, 4.756754], [6.338057, 6.338955, 6.342153], [7.923456, 7.924354, 7.927551], [6.338057, 6.338955, 9.510465], [7.923462, 7.92436, 11.096694], [6.338057, 9.509095, 0.004553], [7.920656, 11.092975, 1.588133], [6.338057, 9.50853, 3.172578], [7.923462, 11.093496, 4.756748], [6.338057, 9.507268, 6.342153], [7.923462, 11.093496, 7.927557], [6.338057, 9.50853, 9.511728], [7.920656, 11.092975, 11.096172], [9.547279, 0.001355, 0.004553], [11.086985, 1.590028, 1.593225], [9.508393, 0.001355, 3.171817], [11.092077, 1.584936, 4.759554], [9.508197, 0.001355, 6.342153], [11.092077, 1.584936, 7.924752], [9.508393, 0.001355, 9.512489], [11.086985, 1.590028, 11.09108], [9.508393, 3.168619, 0.004553], [11.092077, 4.756357, 1.588133], [9.50751, 3.169503, 3.1727], [11.092598, 4.753551, 4.756748], [9.507632, 3.16938, 6.342153], [11.092598, 4.753551, 7.927557], [9.50751, 3.169503, 9.511606], [11.092077, 4.756357, 11.096172], [9.508197, 6.338955, 0.004553], [11.092077, 7.921554, 1.588133], [9.507632, 6.338955, 3.172578], [11.092598, 7.92436, 4.756748], [9.50637, 6.338955, 6.342153], [11.092598, 7.92436, 7.927557], [9.507632, 6.338955, 9.511728], [11.092077, 7.921554, 11.096172], [9.508393, 9.509291, 0.004553], [11.086985, 11.087883, 1.593225], [9.50751, 9.508408, 3.1727], [11.092077, 11.092975, 4.759554], [9.507632, 9.50853, 6.342153], [11.092077, 11.092975, 7.924752], [9.50751, 9.508408, 9.511606], [11.086985, 11.087883, 11.09108]]}}, {"cell": "clean Σ3(111) tilt boundary", "k_mesh": [5, 5, 2], "energy_eV": -998118.0298213629, "stress_GPa": [[3.2011, 0.0045, -0.0], [0.0045, 3.2063, 0.0], [-0.0, 0.0, 0.6049]], "total_site_moment_bohr_magnetons": 0.0, "start_made_by": "relaxation in the learned potential PET-OMat", "start_angstrom": {"symbols": ["W", "W", "W", "W", "W", "W", "W", "W", "W", "W", "W", "W", "W", "W", "W", "W", "W", "W", "W", "W", "W", "W", "W", "W", "W", "W", "W", "W", "W", "W", "W", "W", "W", "W", "W", "W", "W", "W", "W", "W", "W", "W", "W", "W", "W", "W", "W", "W", "W", "W", "W", "W", "W", "W", "W", "W", "W", "W", "W", "W", "W", "W", "W", "W", "W", "W", "W", "W", "W", "W", "W", "W", "W", "W", "W", "W", "W", "W", "W", "W", "W", "W", "W", "W", "W", "W", "W", "W", "W", "W", "W", "W", "W", "W", "W", "W"], "cell": [[8.96272, -0.0, -0.0], [4.48136, 7.761943, -0.0], [-2.24068, 1.293657, 22.683283]], "positions": [[3.373783, 1.951391, 17.48035], [5.614534, 3.245007, 18.725477], [7.855053, 4.538757, 19.48855], [3.374066, 1.951228, 20.377689], [5.614447, 3.245057, 21.345914], [7.854928, 4.538829, 22.229298], [1.132801, 0.657908, 0.478503], [3.373283, 1.95168, 1.361887], [5.613664, 3.245509, 2.330112], [1.132676, 0.65798, 3.219251], [3.373195, 1.95173, 3.982324], [5.613946, 3.245346, 5.227451], [5.614208, 3.245195, 16.236951], [3.373164, 4.539063, 15.473301], [3.37325, 1.951699, 14.583852], [5.613972, 3.245331, 13.614098], [3.37338, 4.538938, 12.741907], [3.373524, 1.95154, 11.819066], [5.614205, 3.245197, 10.888735], [1.132989, 0.657799, 9.965894], [3.373757, 1.951406, 9.093703], [5.614479, 3.245039, 8.123949], [1.133206, 0.657674, 7.2345], [3.373521, 1.951542, 6.47085], [5.614463, 5.832362, 17.48035], [7.855214, 7.125979, 18.725477], [10.095733, 8.419729, 19.48855], [5.614745, 5.832199, 20.377689], [7.855127, 7.126029, 21.345914], [10.095608, 8.419801, 22.229298], [3.373481, 4.538879, 0.478503], [5.613963, 5.832651, 1.361887], [7.854344, 7.126481, 2.330112], [3.373356, 4.538952, 3.219251], [5.613875, 5.832702, 3.982324], [7.854626, 7.126318, 5.227451], [7.854888, 7.126167, 16.236951], [5.613844, 8.420034, 15.473301], [5.61393, 5.83267, 14.583852], [7.854652, 7.126303, 13.614098], [5.61406, 8.419909, 12.741907], [5.614204, 5.832512, 11.819066], [7.854885, 7.126169, 10.888735], [3.373669, 4.538771, 9.965894], [5.614437, 5.832377, 9.093703], [7.855159, 7.12601, 8.123949], [3.373886, 4.538646, 7.2345], [5.614201, 5.832514, 6.47085], [-1.107577, 1.951391, 17.48035], [1.133174, 3.245007, 18.725477], [3.373693, 4.538757, 19.48855], [-1.107294, 1.951228, 20.377689], [1.133087, 3.245057, 21.345914], [3.373568, 4.538829, 22.229298], [5.614161, 0.657908, 0.478503], [7.854642, 1.95168, 1.361887], [10.095024, 3.245509, 2.330112], [5.614036, 0.65798, 3.219251], [7.854555, 1.95173, 3.982324], [10.095306, 3.245346, 5.227451], [1.132848, 3.245195, 16.236951], [7.854524, 4.539063, 15.473301], [7.85461, 1.951699, 14.583852], [1.132612, 3.245331, 13.614098], [7.85474, 4.538938, 12.741907], [7.854884, 1.95154, 11.819066], [1.132845, 3.245197, 10.888735], [5.614349, 0.657799, 9.965894], [7.855117, 1.951406, 9.093703], [1.133119, 3.245039, 8.123949], [5.614566, 0.657674, 7.2345], [7.854881, 1.951542, 6.47085], [1.133103, 5.832362, 17.48035], [3.373854, 7.125979, 18.725477], [5.614373, 8.419729, 19.48855], [1.133386, 5.832199, 20.377689], [3.373767, 7.126029, 21.345914], [5.614248, 8.419801, 22.229298], [7.854841, 4.538879, 0.478503], [10.095322, 5.832651, 1.361887], [12.335704, 7.126481, 2.330112], [7.854716, 4.538952, 3.219251], [10.095235, 5.832702, 3.982324], [12.335986, 7.126318, 5.227451], [3.373528, 7.126167, 16.236951], [10.095204, 8.420034, 15.473301], [10.09529, 5.83267, 14.583852], [3.373292, 7.126303, 13.614098], [10.09542, 8.419909, 12.741907], [10.095564, 5.832512, 11.819066], [3.373525, 7.126169, 10.888735], [7.855029, 4.538771, 9.965894], [10.095797, 5.832377, 9.093703], [3.373799, 7.12601, 8.123949], [7.855245, 4.538646, 7.2345], [10.095561, 5.832514, 6.47085]]}, "relaxed_by_dft_angstrom": {"symbols": ["W", "W", "W", "W", "W", "W", "W", "W", "W", "W", "W", "W", "W", "W", "W", "W", "W", "W", "W", "W", "W", "W", "W", "W", "W", "W", "W", "W", "W", "W", "W", "W", "W", "W", "W", "W", "W", "W", "W", "W", "W", "W", "W", "W", "W", "W", "W", "W", "W", "W", "W", "W", "W", "W", "W", "W", "W", "W", "W", "W", "W", "W", "W", "W", "W", "W", "W", "W", "W", "W", "W", "W", "W", "W", "W", "W", "W", "W", "W", "W", "W", "W", "W", "W", "W", "W", "W", "W", "W", "W", "W", "W", "W", "W", "W", "W"], "cell": [[8.96272, 0.0, 0.0], [4.48136, 7.761943, 0.0], [-2.24068, 1.293657, 22.683283]], "positions": [[3.37345, 1.951583, 17.48807], [5.614173, 3.245215, 18.728719], [7.8549, 4.538845, 19.471028], [3.373553, 1.951524, 20.388191], [5.614162, 3.245222, 21.335154], [7.854886, 4.538853, 22.244527], [1.132843, 0.657884, 0.463274], [3.373567, 1.951516, 1.372647], [5.614177, 3.245213, 2.31961], [1.132829, 0.657892, 3.236773], [3.373556, 1.951522, 3.979082], [5.61428, 3.245154, 5.219731], [5.614155, 3.245226, 16.237531], [3.373458, 4.538893, 15.479676], [3.373469, 1.951572, 14.577424], [5.614112, 3.245251, 13.626086], [3.373487, 4.538876, 12.730171], [3.373558, 1.951521, 11.828872], [5.614171, 3.245217, 10.878929], [1.132883, 0.657861, 9.97763], [3.373617, 1.951486, 9.081715], [5.614261, 3.245165, 8.130377], [1.132911, 0.657844, 7.228125], [3.373575, 1.951511, 6.47027], [5.61413, 5.832555, 17.48807], [7.854853, 7.126187, 18.728719], [10.09558, 8.419817, 19.471028], [5.614233, 5.832495, 20.388191], [7.854842, 7.126193, 21.335154], [10.095566, 8.419825, 22.244527], [3.373523, 4.538855, 0.463274], [5.614247, 5.832487, 1.372647], [7.854857, 7.126185, 2.31961], [3.373509, 4.538863, 3.236773], [5.614236, 5.832494, 3.979082], [7.85496, 7.126125, 5.219731], [7.854835, 7.126198, 16.237531], [5.614138, 8.419864, 15.479676], [5.614149, 5.832544, 14.577424], [7.854792, 7.126222, 13.626086], [5.614167, 8.419848, 12.730171], [5.614238, 5.832492, 11.828872], [7.854851, 7.126188, 10.878929], [3.373563, 4.538832, 9.97763], [5.614297, 5.832458, 9.081715], [7.854941, 7.126136, 8.130377], [3.373591, 4.538816, 7.228125], [5.614255, 5.832483, 6.47027], [-1.10791, 1.951583, 17.48807], [1.132813, 3.245215, 18.728719], [3.37354, 4.538845, 19.471028], [-1.107807, 1.951524, 20.388191], [1.132802, 3.245222, 21.335154], [3.373526, 4.538853, 22.244527], [5.614203, 0.657884, 0.463274], [7.854927, 1.951516, 1.372647], [10.095537, 3.245213, 2.31961], [5.614189, 0.657892, 3.236773], [7.854916, 1.951522, 3.979082], [10.09564, 3.245154, 5.219731], [1.132795, 3.245226, 16.237531], [7.854818, 4.538893, 15.479676], [7.854829, 1.951572, 14.577424], [1.132752, 3.245251, 13.626086], [7.854847, 4.538876, 12.730171], [7.854918, 1.951521, 11.828872], [1.132811, 3.245217, 10.878929], [5.614243, 0.657861, 9.97763], [7.854977, 1.951486, 9.081715], [1.132901, 3.245165, 8.130377], [5.614271, 0.657844, 7.228125], [7.854935, 1.951511, 6.47027], [1.13277, 5.832555, 17.48807], [3.373493, 7.126187, 18.728719], [5.61422, 8.419817, 19.471028], [1.132873, 5.832495, 20.388191], [3.373482, 7.126193, 21.335154], [5.614206, 8.419825, 22.244527], [7.854883, 4.538855, 0.463274], [10.095607, 5.832487, 1.372647], [12.336217, 7.126185, 2.31961], [7.854869, 4.538863, 3.236773], [10.095596, 5.832494, 3.979082], [12.33632, 7.126125, 5.219731], [3.373475, 7.126198, 16.237531], [10.095498, 8.419864, 15.479676], [10.095509, 5.832544, 14.577424], [3.373432, 7.126222, 13.626086], [10.095527, 8.419848, 12.730171], [10.095598, 5.832492, 11.828872], [3.373491, 7.126188, 10.878929], [7.854923, 4.538832, 9.97763], [10.095657, 5.832458, 9.081715], [3.373581, 7.126136, 8.130377], [7.854951, 4.538816, 7.228125], [10.095615, 5.832483, 6.47027]]}}, {"cell": "Σ3(111) tilt boundary with one Cu", "site": "interstitial, 11 neighbours at 2.30–2.86 Å and the next at 3.95", "energy_from_the_grain_eV": -1.517, "k_mesh": [5, 5, 2], "energy_eV": -1004749.1581318422, "stress_GPa": [[2.331, 0.0039, -0.0029], [0.0039, 2.3355, 0.0017], [-0.0029, 0.0017, -2.496]], "total_site_moment_bohr_magnetons": 0.0, "start_made_by": "relaxation in the learned potential PET-OMat", "start_angstrom": {"symbols": ["W", "W", "W", "W", "W", "W", "W", "W", "W", "W", "W", "W", "W", "W", "W", "W", "W", "W", "W", "W", "W", "W", "W", "W", "W", "W", "W", "W", "W", "W", "W", "W", "W", "W", "W", "W", "W", "W", "W", "W", "W", "W", "W", "W", "W", "W", "W", "W", "W", "W", "W", "W", "W", "W", "W", "W", "W", "W", "W", "W", "W", "W", "W", "W", "W", "W", "W", "W", "W", "W", "W", "W", "W", "W", "W", "W", "W", "W", "W", "W", "W", "W", "W", "W", "W", "W", "W", "W", "W", "W", "W", "W", "W", "W", "W", "W", "Cu"], "cell": [[8.96272, 0.0, 0.0], [4.48136, 7.761943, 0.0], [-2.24068, 1.293657, 22.683283]], "positions": [[3.373041, 1.946384, 17.488412], [5.613523, 3.240621, 18.72381], [7.851448, 4.532826, 19.44897], [3.373596, 1.947029, 20.370647], [5.613449, 3.240665, 21.316964], [7.848175, 4.530682, 22.207876], [1.134476, 0.651972, 0.440666], [3.372821, 1.929466, 1.336332], [5.631058, 3.230497, 2.266516], [1.133904, 0.652303, 3.228949], [3.373429, 1.967545, 3.966646], [5.664388, 3.211255, 5.223991], [5.614084, 3.240298, 16.244778], [3.372735, 4.53434, 15.502917], [3.372577, 1.945888, 14.600972], [5.615243, 3.23963, 13.650787], [3.372905, 4.534242, 12.778082], [3.372905, 1.940447, 11.86481], [5.620708, 3.236473, 10.92176], [1.13481, 0.651779, 10.00843], [3.372805, 1.930087, 9.127237], [5.629735, 3.231263, 8.193843], [1.133869, 0.652321, 7.244697], [3.371988, 1.967392, 6.490269], [5.614124, 5.828054, 17.488412], [7.850814, 7.12355, 18.721225], [10.094763, 8.418362, 19.44897], [5.613844, 5.827251, 20.370647], [7.847394, 7.125524, 21.311555], [10.094983, 8.422268, 22.207876], [3.372929, 4.534229, 0.341243], [5.628666, 5.836705, 1.336332], [7.854175, 7.12161, 2.314451], [3.373312, 4.534007, 2.932761], [5.595992, 5.817138, 3.966646], [7.854102, 7.121651, 5.222913], [7.853767, 7.121845, 16.242212], [5.612971, 8.415569, 15.49688], [5.614322, 5.828704, 14.600972], [7.853989, 7.121716, 13.645578], [5.613488, 8.415271, 12.756675], [5.619198, 5.83114, 11.86481], [7.854298, 7.121538, 10.909462], [3.372678, 4.534374, 10.104409], [5.628119, 5.836407, 9.127237], [7.854026, 7.121695, 8.145867], [3.37273, 4.534344, 7.535427], [5.595405, 5.818462, 6.490269], [-1.108218, 1.946791, 17.487902], [1.132511, 3.236635, 18.722436], [3.37547, 4.532761, 19.448894], [-1.10882, 1.94714, 20.370655], [1.132019, 3.233136, 21.311551], [3.379104, 4.530663, 22.207835], [5.611356, 0.652127, 0.440812], [7.854143, 1.946999, 1.354593], [10.077656, 3.230435, 2.265767], [5.611468, 0.652279, 3.229311], [7.853959, 1.947105, 3.976115], [10.043409, 3.20898, 5.223793], [1.130169, 3.240694, 16.244092], [7.853105, 4.534436, 15.496622], [7.854079, 1.947036, 14.598008], [1.129979, 3.239724, 13.650462], [7.854055, 4.534165, 12.756593], [7.854364, 1.946872, 11.858138], [1.124953, 3.236458, 10.921413], [5.610878, 0.651881, 10.008624], [7.854025, 1.947066, 9.108424], [1.115316, 3.231108, 8.193672], [5.6105, 0.652598, 7.244649], [7.853179, 1.947556, 6.483481], [1.131901, 5.828087, 17.483019], [3.376469, 7.123285, 18.722436], [5.613462, 8.415285, 19.456368], [1.132256, 5.827881, 20.342324], [3.379254, 7.12546, 21.311551], [5.613668, 8.415166, 22.222905], [7.854142, 4.536745, 0.440812], [10.07987, 5.836604, 1.336481], [12.335771, 7.141606, 2.265767], [7.854066, 4.536572, 3.229311], [10.112985, 5.817485, 3.966503], [12.337229, 7.181992, 5.223793], [3.371783, 7.123284, 16.244092], [10.094197, 8.416122, 15.496622], [10.093616, 5.828668, 14.600063], [3.372529, 7.123933, 13.650462], [10.094907, 8.415435, 12.756593], [10.089365, 5.831121, 11.864474], [3.372844, 7.129919, 10.921413], [7.854116, 4.537283, 10.008624], [10.08026, 5.836378, 9.127168], [3.37266, 7.14094, 8.193672], [7.853305, 4.53725, 7.244649], [10.112412, 5.817815, 6.490585], [3.368904, 4.536553, 5.227864]]}, "relaxed_by_dft_angstrom": {"symbols": ["W", "W", "W", "W", "W", "W", "W", "W", "W", "W", "W", "W", "W", "W", "W", "W", "W", "W", "W", "W", "W", "W", "W", "W", "W", "W", "W", "W", "W", "W", "W", "W", "W", "W", "W", "W", "W", "W", "W", "W", "W", "W", "W", "W", "W", "W", "W", "W", "W", "W", "W", "W", "W", "W", "W", "W", "W", "W", "W", "W", "W", "W", "W", "W", "W", "W", "W", "W", "W", "W", "W", "W", "W", "W", "W", "W", "W", "W", "W", "W", "W", "W", "W", "W", "W", "W", "W", "W", "W", "W", "W", "W", "W", "W", "W", "W", "Cu"], "cell": [[8.96272, 0.0, 0.0], [4.48136, 7.761943, 0.0], [-2.24068, 1.293657, 22.683283]], "positions": [[3.371246, 1.946119, 17.4878], [5.613061, 3.240888, 18.723057], [7.852762, 4.533069, 19.441226], [3.374459, 1.947445, 20.362042], [5.613705, 3.240516, 21.314376], [7.849098, 4.531062, 22.200636], [1.135125, 0.651597, 0.435321], [3.373054, 1.925974, 1.332517], [5.628151, 3.232176, 2.258359], [1.131417, 0.653738, 3.214941], [3.372964, 1.97111, 3.967098], [5.658166, 3.214847, 5.223783], [5.614519, 3.240046, 16.247438], [3.373077, 4.534143, 15.508478], [3.371833, 1.945291, 14.607656], [5.613958, 3.24037, 13.654564], [3.372992, 4.534193, 12.780588], [3.3726, 1.941129, 11.866006], [5.620507, 3.236589, 10.92814], [1.135296, 0.651498, 10.015188], [3.372568, 1.928915, 9.13231], [5.626264, 3.233265, 8.200832], [1.130352, 0.654353, 7.25795], [3.372756, 1.964875, 6.494422], [5.613457, 5.829741, 17.4878], [7.848665, 7.12479, 18.715337], [10.09521, 8.417103, 19.441226], [5.613915, 5.826296, 20.362042], [7.849412, 7.124359, 21.309729], [10.095116, 8.421279, 22.200636], [3.372954, 4.534214, 0.356371], [5.631807, 5.838249, 1.332517], [7.854404, 7.121477, 2.308906], [3.372969, 4.534206, 2.928578], [5.592673, 5.815758, 3.967098], [7.854207, 7.121591, 5.225283], [7.855701, 7.120728, 16.2424], [5.613267, 8.415398, 15.504577], [5.614467, 5.829647, 14.607656], [7.854037, 7.121689, 13.65074], [5.613015, 8.415543, 12.764545], [5.618455, 5.831064, 11.866006], [7.853758, 7.12185, 10.91941], [3.37275, 4.534332, 10.091376], [5.629016, 5.837198, 9.13231], [7.853961, 7.121733, 8.151666], [3.372614, 4.534411, 7.528409], [5.597968, 5.819055, 6.494422], [-1.10756, 1.946412, 17.487921], [1.132764, 3.23459, 18.715474], [3.374367, 4.533399, 19.442003], [-1.109829, 1.947722, 20.361971], [1.132164, 3.234884, 21.309588], [3.378292, 4.531132, 22.200754], [5.610842, 0.651519, 0.435156], [7.85428, 1.94692, 1.347973], [10.080513, 3.232271, 2.258372], [5.61451, 0.653782, 3.215083], [7.854496, 1.946795, 3.972336], [10.050411, 3.215015, 5.223749], [1.130165, 3.24221, 16.242331], [7.853021, 4.534356, 15.502934], [7.85424, 1.946943, 14.602496], [1.130788, 3.240711, 13.652373], [7.85335, 4.534172, 12.763857], [7.853691, 1.94726, 11.860941], [1.124414, 3.236567, 10.928038], [5.609788, 0.651626, 10.014665], [7.854028, 1.947065, 9.114896], [1.119024, 3.233276, 8.200734], [5.615058, 0.654403, 7.257927], [7.854061, 1.947046, 6.484679], [1.13152, 5.828307, 17.480536], [3.378367, 7.124089, 18.715474], [5.613209, 8.415431, 19.449293], [1.132055, 5.827998, 20.339142], [3.377812, 7.12446, 21.309588], [5.613595, 8.415209, 22.208554], [7.854411, 4.537495, 0.435156], [10.076962, 5.838282, 1.332165], [12.335609, 7.138213, 2.258372], [7.854285, 4.533187, 3.215083], [10.115894, 5.815805, 3.966911], [12.335503, 7.172911, 5.223749], [3.370468, 7.122528, 16.242331], [10.094225, 8.416235, 15.502934], [10.093007, 5.829019, 14.60558], [3.372078, 7.122739, 13.652373], [10.094548, 8.416042, 12.763857], [10.089254, 5.831186, 11.865173], [3.37248, 7.130331, 10.928038], [7.853791, 4.538354, 10.014665], [10.078852, 5.837191, 9.132164], [3.372635, 7.136645, 8.200734], [7.854022, 4.532402, 7.257927], [10.110057, 5.819175, 6.494099], [3.373145, 4.534104, 5.228666]]}}, {"cell": "Σ3(111) tilt boundary with one Cu", "site": "in place of one W, 0.1 Å from site 1, with like sites only 2.49 Å apart, 11 neighbours at 2.44–2.94 Å and the next at 4.19", "energy_from_the_grain_eV": -1.17, "k_mesh": [5, 5, 2], "energy_eV": -994351.5849899317, "stress_GPa": [[4.073, 0.0012, 0.0025], [0.0012, 4.0744, -0.0014], [0.0025, -0.0014, 2.4557]], "total_site_moment_bohr_magnetons": 0.0, "start_made_by": "relaxation in the learned potential PET-OMat", "start_angstrom": {"symbols": ["W", "W", "W", "W", "W", "W", "W", "W", "W", "W", "W", "W", "W", "W", "W", "W", "W", "W", "W", "W", "W", "W", "W", "W", "W", "W", "W", "W", "W", "W", "W", "W", "W", "W", "W", "W", "W", "W", "W", "W", "W", "W", "W", "W", "W", "W", "W", "Cu", "W", "W", "W", "W", "W", "W", "W", "W", "W", "W", "W", "W", "W", "W", "W", "W", "W", "W", "W", "W", "W", "W", "W", "W", "W", "W", "W", "W", "W", "W", "W", "W", "W", "W", "W", "W", "W", "W", "W", "W", "W", "W", "W", "W", "W", "W", "W", "W"], "cell": [[8.96272, 0.0, 0.0], [4.48136, 7.761943, 0.0], [-2.24068, 1.293657, 22.683283]], "positions": [[3.374949, 1.955159, 17.492663], [5.616617, 3.248935, 18.737546], [7.856501, 4.542362, 19.48622], [3.375334, 1.954937, 20.403658], [5.615943, 3.248912, 21.350789], [7.856549, 4.542334, 22.265372], [1.134624, 0.657087, 0.487941], [3.371368, 1.957227, 1.391739], [5.615917, 3.261323, 2.348098], [1.134288, 0.632248, 3.286913], [3.381058, 1.951632, 3.987446], [5.615574, 3.242523, 5.213791], [5.613992, 3.249161, 16.239799], [3.373187, 4.543439, 15.475993], [3.373112, 1.956219, 14.570233], [5.614364, 3.249122, 13.619094], [3.373334, 4.542774, 12.716391], [3.375842, 1.954644, 11.812799], [5.61466, 3.246227, 10.866406], [1.133318, 0.658809, 9.95358], [3.373461, 1.956017, 9.063959], [5.614474, 3.288639, 8.090207], [1.132848, 0.65291, 7.179153], [3.367633, 1.959383, 6.467943], [5.615429, 5.836246, 17.494924], [7.856701, 7.128873, 18.737546], [10.097737, 8.423013, 19.486084], [5.615223, 5.836364, 20.40852], [7.856383, 7.129467, 21.350789], [10.09965, 8.421909, 22.266662], [3.37895, 4.544373, 0.487941], [5.615758, 5.836056, 1.429394], [7.845621, 7.123285, 2.348098], [3.400293, 4.557083, 3.286913], [5.616459, 5.835652, 4.155002], [7.861732, 7.132982, 5.213791], [7.855192, 7.131033, 16.239799], [5.613912, 8.424488, 15.475993], [5.614271, 5.836915, 14.573599], [7.855413, 7.130731, 13.619094], [5.614561, 8.424694, 12.716391], [5.614642, 5.8367, 11.82757], [7.858067, 7.131922, 10.866406], [3.376806, 4.544643, 9.95358], [5.614298, 5.836899, 9.105009], [7.821244, 7.110877, 8.090207], [3.381678, 4.547999, 7.179153], [5.61506, 5.83646, 6.592177], [-1.106337, 1.954882, 17.493317], [1.133992, 3.248976, 18.737037], [3.374952, 4.543048, 19.486118], [-1.106035, 1.953999, 20.408362], [1.13408, 3.248926, 21.350567], [3.375231, 4.544823, 22.266744], [5.616111, 0.661224, 0.48228], [7.860237, 1.957351, 1.391996], [10.097183, 3.248704, 2.345625], [5.615919, 0.661335, 3.240303], [7.851164, 1.951587, 3.987804], [10.096776, 3.248939, 5.199889], [1.132751, 3.249693, 16.238909], [7.854928, 4.54327, 15.47593], [7.855744, 1.956184, 14.570299], [1.133019, 3.249539, 13.617614], [7.855809, 4.542761, 12.71639], [7.85355, 1.954608, 11.812774], [1.133246, 3.249407, 10.858984], [5.614702, 0.662037, 9.946479], [7.855729, 1.956211, 9.063856], [1.133244, 3.249409, 8.11903], [5.614229, 0.662309, 7.219061], [7.860636, 1.959181, 6.468449], [1.134546, 5.836205, 17.493317], [3.375359, 7.129551, 18.739972], [5.615132, 8.423154, 19.486118], [1.135462, 5.836385, 20.408362], [3.37514, 7.129677, 21.358983], [5.613735, 8.422025, 22.266744], [7.852848, 4.544472, 0.488309], [10.097055, 5.831633, 1.391996], [12.349385, 7.123024, 2.347972], [7.830181, 4.557558, 3.28827], [10.09751, 5.842373, 3.987804], [12.333684, 7.132089, 5.213786], [3.373032, 7.130895, 16.241237], [10.095635, 8.424226, 15.475011], [10.095818, 5.836108, 14.570299], [3.373421, 7.13067, 13.619676], [10.096027, 8.424001, 12.72146], [10.096087, 5.838795, 11.812774], [3.371262, 7.131916, 10.866429], [7.852332, 4.544769, 9.953393], [10.095787, 5.836107, 9.063856], [3.407726, 7.110864, 8.090048], [7.846551, 4.548107, 7.178779], [10.095669, 5.830373, 6.468449]]}, "relaxed_by_dft_angstrom": {"symbols": ["W", "W", "W", "W", "W", "W", "W", "W", "W", "W", "W", "W", "W", "W", "W", "W", "W", "W", "W", "W", "W", "W", "W", "W", "W", "W", "W", "W", "W", "W", "W", "W", "W", "W", "W", "W", "W", "W", "W", "W", "W", "W", "W", "W", "W", "W", "W", "Cu", "W", "W", "W", "W", "W", "W", "W", "W", "W", "W", "W", "W", "W", "W", "W", "W", "W", "W", "W", "W", "W", "W", "W", "W", "W", "W", "W", "W", "W", "W", "W", "W", "W", "W", "W", "W", "W", "W", "W", "W", "W", "W", "W", "W", "W", "W", "W", "W"], "cell": [[8.96272, 0.0, 0.0], [4.48136, 7.761943, 0.0], [-2.24068, 1.293657, 22.683283]], "positions": [[3.375338, 1.954934, 17.493503], [5.6171, 3.249711, 18.740324], [7.856553, 4.542333, 19.491106], [3.375421, 1.954886, 20.404904], [5.616446, 3.249023, 21.355647], [7.856748, 4.54222, 22.271718], [1.134703, 0.65249, 0.491433], [3.37162, 1.957081, 1.399022], [5.616066, 3.256981, 2.360165], [1.134567, 0.63649, 3.298235], [3.38007, 1.952202, 3.995111], [5.615033, 3.260187, 5.207867], [5.613837, 3.247449, 16.240538], [3.37283, 4.542638, 15.476748], [3.37293, 1.956324, 14.56716], [5.614442, 3.250861, 13.615854], [3.371847, 4.542213, 12.715448], [3.375352, 1.954926, 11.81017], [5.61441, 3.245001, 10.859979], [1.133093, 0.657314, 9.952543], [3.375494, 1.954844, 9.054789], [5.61443, 3.290394, 8.079436], [1.133083, 0.647216, 7.149993], [3.369202, 1.958477, 6.466877], [5.614806, 5.836606, 17.491914], [7.85627, 7.128067, 18.740324], [10.09677, 8.423571, 19.492246], [5.615846, 5.836005, 20.41063], [7.856539, 7.128977, 21.355647], [10.099922, 8.421751, 22.272777], [3.382971, 4.546603, 0.491433], [5.615993, 5.835921, 1.437803], [7.849456, 7.125327, 2.360165], [3.396759, 4.554721, 3.298235], [5.61588, 5.835986, 4.170843], [7.846164, 7.124618, 5.207867], [7.856597, 7.132023, 16.240538], [5.614427, 8.425197, 15.476748], [5.614404, 5.836838, 14.568934], [7.853945, 7.129793, 13.615854], [5.614303, 8.426261, 12.715448], [5.614453, 5.83681, 11.821766], [7.859003, 7.132751, 10.859979], [3.377987, 4.545586, 9.952543], [5.614493, 5.836786, 9.109999], [7.819702, 7.110037, 8.079436], [3.386728, 4.550644, 7.149993], [5.614789, 5.836615, 6.61222], [-1.107971, 1.954772, 17.495563], [1.133291, 3.249381, 18.740193], [3.375226, 4.54181, 19.492039], [-1.106141, 1.954778, 20.411014], [1.134085, 3.248923, 21.35595], [3.375274, 4.545251, 22.2728], [5.61596, 0.661311, 0.490253], [7.860457, 1.957169, 1.399177], [10.097396, 3.248581, 2.340389], [5.61601, 0.661282, 3.251911], [7.852017, 1.952179, 3.994969], [10.096361, 3.249179, 5.198552], [1.133829, 3.24907, 16.240416], [7.856219, 4.542526, 15.476457], [7.855956, 1.956355, 14.567235], [1.133095, 3.249494, 13.616809], [7.856966, 4.542094, 12.715561], [7.853593, 1.95495, 11.810179], [1.133019, 3.249538, 10.853483], [5.614472, 0.66217, 9.932309], [7.853641, 1.954784, 9.05487], [1.133172, 3.24945, 8.122092], [5.614568, 0.662115, 7.195615], [7.859601, 1.958483, 6.466691], [1.133824, 5.837675, 17.495563], [3.375459, 7.129493, 18.742028], [5.616341, 8.423537, 19.492039], [1.134734, 5.836087, 20.411014], [3.375303, 7.129583, 21.363194], [5.613386, 8.421775, 22.2728], [7.849058, 4.54666, 0.491282], [10.097322, 5.831533, 1.399177], [12.345298, 7.125383, 2.360135], [7.834974, 4.554791, 3.298614], [10.097424, 5.841338, 3.994969], [12.347092, 7.124347, 5.207662], [3.372348, 7.13129, 16.241973], [10.095974, 8.424031, 15.469624], [10.095777, 5.835838, 14.567235], [3.374957, 7.129783, 13.61595], [10.095919, 8.424063, 12.71977], [10.095812, 5.838587, 11.810179], [3.369788, 7.132767, 10.860087], [7.850969, 4.545557, 9.952504], [10.09598, 5.838629, 9.05487], [3.409375, 7.109912, 8.079141], [7.842483, 4.550456, 7.150293], [10.095757, 5.831617, 6.466691]]}}, {"cell": "clean Σ5(310) tilt boundary", "k_mesh": [4, 3, 2], "energy_eV": -1122879.6833611936, "stress_GPa": [[5.3505, -0.0, -0.0], [-0.0, 3.3657, -0.0], [-0.0, -0.0, 0.2856]], "total_site_moment_bohr_magnetons": 0.0, "start_made_by": "relaxation in the learned potential PET-OMat", "start_angstrom": {"symbols": ["W", "W", "W", "W", "W", "W", "W", "W", "W", "W", "W", "W", "W", "W", "W", "W", "W", "W", "W", "W", "W", "W", "W", "W", "W", "W", "W", "W", "W", "W", "W", "W", "W", "W", "W", "W", "W", "W", "W", "W", "W", "W", "W", "W", "W", "W", "W", "W", "W", "W", "W", "W", "W", "W", "W", "W", "W", "W", "W", "W", "W", "W", "W", "W", "W", "W", "W", "W", "W", "W", "W", "W", "W", "W", "W", "W", "W", "W", "W", "W", "W", "W", "W", "W", "W", "W", "W", "W", "W", "W", "W", "W", "W", "W", "W", "W", "W", "W", "W", "W", "W", "W", "W", "W", "W", "W", "W", "W"], "cell": [[9.5064, 0.0, 0.0], [0.0, 10.020625, -0.0], [0.0, 0.0, 18.675206]], "positions": [[2.373036, 4.049415, 14.532093], [3.667235, 2.016267, 15.774028], [3.725442, 5.015273, 16.673245], [2.123932, 3.023642, 17.701114], [0.545757, 0.999343, 0.038928], [3.714557, 4.023416, 1.012449], [2.123932, 1.999118, 2.02547], [2.141042, 5.017799, 3.053339], [3.667235, 3.006492, 3.952556], [1.078836, 2.016267, 13.290159], [2.605029, 0.00496, 12.390942], [2.622139, 3.023642, 11.363073], [1.031514, 0.999343, 10.350052], [8.953514, 9.033728, 9.376531], [2.622139, 1.999118, 8.363511], [1.020629, 0.007487, 7.335642], [1.078836, 3.006492, 6.436425], [2.373036, 0.973344, 5.19449], [3.957436, 9.059728, 14.532093], [5.251635, 7.02658, 15.774028], [5.309842, 0.00496, 16.673245], [3.708332, 8.033954, 17.701114], [2.130157, 6.009656, 0.038928], [5.298957, 9.033728, 1.012449], [3.708332, 7.00943, 2.02547], [3.725442, 0.007487, 3.053339], [5.251635, 8.016805, 3.952556], [2.663236, 7.02658, 13.290159], [4.189429, 5.015273, 12.390942], [4.206539, 8.033954, 11.363073], [2.615914, 6.009656, 10.350052], [1.031514, 4.023416, 9.376531], [4.206539, 7.00943, 8.363511], [2.605029, 5.017799, 7.335642], [2.663236, 8.016805, 6.436425], [3.957436, 5.983657, 5.19449], [5.541836, 4.049415, 14.532093], [6.836035, 2.016267, 15.774028], [6.894242, 5.015273, 16.673245], [5.292732, 3.023642, 17.701114], [3.714557, 0.999343, 0.038928], [6.883357, 4.023416, 1.012449], [5.292732, 1.999118, 2.02547], [5.309842, 5.017799, 3.053339], [6.836035, 3.006492, 3.952556], [4.247636, 2.016267, 13.290159], [5.773829, 0.00496, 12.390942], [5.790939, 3.023642, 11.363073], [4.200314, 0.999343, 10.350052], [2.615914, 9.033728, 9.376531], [5.790939, 1.999118, 8.363511], [4.189429, 0.007487, 7.335642], [4.247636, 3.006492, 6.436425], [5.541836, 0.973344, 5.19449], [7.126236, 9.059728, 14.532093], [8.420435, 7.02658, 15.774028], [8.478642, 0.00496, 16.673245], [6.877132, 8.033954, 17.701114], [5.298957, 6.009656, 0.038928], [8.467757, 9.033728, 1.012449], [6.877132, 7.00943, 2.02547], [6.894242, 0.007487, 3.053339], [8.420435, 8.016805, 3.952556], [5.832036, 7.02658, 13.290159], [7.358229, 5.015273, 12.390942], [7.375339, 8.033954, 11.363073], [5.784714, 6.009656, 10.350052], [4.200314, 4.023416, 9.376531], [7.375339, 7.00943, 8.363511], [5.773829, 5.017799, 7.335642], [5.832036, 8.016805, 6.436425], [7.126236, 5.983657, 5.19449], [8.710636, 4.049415, 14.532093], [0.498435, 2.016267, 15.774028], [0.556642, 5.015273, 16.673245], [8.461532, 3.023642, 17.701114], [6.883357, 0.999343, 0.038928], [0.545757, 4.023416, 1.012449], [8.461532, 1.999118, 2.02547], [8.478642, 5.017799, 3.053339], [0.498435, 3.006492, 3.952556], [7.416436, 2.016267, 13.290159], [8.942629, 0.00496, 12.390942], [8.959739, 3.023642, 11.363073], [7.369114, 0.999343, 10.350052], [5.784714, 9.033728, 9.376531], [8.959739, 1.999118, 8.363511], [7.358229, 0.007487, 7.335642], [7.416436, 3.006492, 6.436425], [8.710636, 0.973344, 5.19449], [0.788636, 9.059728, 14.532093], [2.082835, 7.02658, 15.774028], [2.141042, 0.00496, 16.673245], [0.539532, 8.033954, 17.701114], [8.467757, 6.009656, 0.038928], [2.130157, 9.033728, 1.012449], [0.539532, 7.00943, 2.02547], [0.556642, 0.007487, 3.053339], [2.082835, 8.016805, 3.952556], [9.000836, 7.02658, 13.290159], [1.020629, 5.015273, 12.390942], [1.037739, 8.033954, 11.363073], [8.953514, 6.009656, 10.350052], [7.369114, 4.023416, 9.376531], [1.037739, 7.00943, 8.363511], [8.942629, 5.017799, 7.335642], [9.000836, 8.016805, 6.436425], [0.788636, 5.983657, 5.19449]]}, "relaxed_by_dft_angstrom": {"symbols": ["W", "W", "W", "W", "W", "W", "W", "W", "W", "W", "W", "W", "W", "W", "W", "W", "W", "W", "W", "W", "W", "W", "W", "W", "W", "W", "W", "W", "W", "W", "W", "W", "W", "W", "W", "W", "W", "W", "W", "W", "W", "W", "W", "W", "W", "W", "W", "W", "W", "W", "W", "W", "W", "W", "W", "W", "W", "W", "W", "W", "W", "W", "W", "W", "W", "W", "W", "W", "W", "W", "W", "W", "W", "W", "W", "W", "W", "W", "W", "W", "W", "W", "W", "W", "W", "W", "W", "W", "W", "W", "W", "W", "W", "W", "W", "W", "W", "W", "W", "W", "W", "W", "W", "W", "W", "W", "W", "W"], "cell": [[9.5064, 0.0, 0.0], [0.0, 10.020625, 0.0], [0.0, 0.0, 18.675206]], "positions": [[2.373036, 4.037517, 14.532093], [3.594431, 2.003115, 15.765223], [3.662428, 5.007804, 16.67887], [2.076861, 3.022158, 17.704202], [0.490946, 1.002311, 0.036377], [3.659746, 4.020448, 1.015001], [2.076861, 2.000601, 2.022382], [2.078028, 5.025268, 3.047714], [3.594431, 3.019645, 3.961361], [1.15164, 2.003115, 13.298964], [2.668043, -0.002508, 12.385317], [2.66921, 3.022158, 11.359985], [1.086325, 1.002311, 10.352604], [9.008325, 9.030761, 9.37398], [2.66921, 2.000601, 8.366599], [1.083643, 0.014955, 7.341267], [1.15164, 3.019645, 6.42762], [2.373036, 0.985242, 5.19449], [3.957436, 9.047829, 14.532093], [5.178831, 7.013427, 15.765223], [5.246828, -0.002508, 16.67887], [3.661261, 8.032471, 17.704202], [2.075346, 6.012623, 0.036377], [5.244146, 9.030761, 1.015001], [3.661261, 7.010914, 2.022382], [3.662428, 0.014955, 3.047714], [5.178831, 8.029957, 3.961361], [2.73604, 7.013427, 13.298964], [4.252443, 5.007804, 12.385317], [4.25361, 8.032471, 11.359985], [2.670725, 6.012623, 10.352604], [1.086325, 4.020448, 9.37398], [4.25361, 7.010914, 8.366599], [2.668043, 5.025268, 7.341267], [2.73604, 8.029957, 6.42762], [3.957436, 5.995555, 5.19449], [5.541836, 4.037517, 14.532093], [6.763231, 2.003115, 15.765223], [6.831228, 5.007804, 16.67887], [5.245661, 3.022158, 17.704202], [3.659746, 1.002311, 0.036377], [6.828546, 4.020448, 1.015001], [5.245661, 2.000601, 2.022382], [5.246828, 5.025268, 3.047714], [6.763231, 3.019645, 3.961361], [4.32044, 2.003115, 13.298964], [5.836843, -0.002508, 12.385317], [5.83801, 3.022158, 11.359985], [4.255125, 1.002311, 10.352604], [2.670725, 9.030761, 9.37398], [5.83801, 2.000601, 8.366599], [4.252443, 0.014955, 7.341267], [4.32044, 3.019645, 6.42762], [5.541836, 0.985242, 5.19449], [7.126236, 9.047829, 14.532093], [8.347631, 7.013427, 15.765223], [8.415628, -0.002508, 16.67887], [6.830061, 8.032471, 17.704202], [5.244146, 6.012623, 0.036377], [8.412946, 9.030761, 1.015001], [6.830061, 7.010914, 2.022382], [6.831228, 0.014955, 3.047714], [8.347631, 8.029957, 3.961361], [5.90484, 7.013427, 13.298964], [7.421243, 5.007804, 12.385317], [7.42241, 8.032471, 11.359985], [5.839525, 6.012623, 10.352604], [4.255125, 4.020448, 9.37398], [7.42241, 7.010914, 8.366599], [5.836843, 5.025268, 7.341267], [5.90484, 8.029957, 6.42762], [7.126236, 5.995555, 5.19449], [8.710636, 4.037517, 14.532093], [0.425631, 2.003115, 15.765223], [0.493628, 5.007804, 16.67887], [8.414461, 3.022158, 17.704202], [6.828546, 1.002311, 0.036377], [0.490946, 4.020448, 1.015001], [8.414461, 2.000601, 2.022382], [8.415628, 5.025268, 3.047714], [0.425631, 3.019645, 3.961361], [7.48924, 2.003115, 13.298964], [9.005643, -0.002508, 12.385317], [9.00681, 3.022158, 11.359985], [7.423925, 1.002311, 10.352604], [5.839525, 9.030761, 9.37398], [9.00681, 2.000601, 8.366599], [7.421243, 0.014955, 7.341267], [7.48924, 3.019645, 6.42762], [8.710636, 0.985242, 5.19449], [0.788636, 9.047829, 14.532093], [2.010031, 7.013427, 15.765223], [2.078028, -0.002508, 16.67887], [0.492461, 8.032471, 17.704202], [8.412946, 6.012623, 0.036377], [2.075346, 9.030761, 1.015001], [0.492461, 7.010914, 2.022382], [0.493628, 0.014955, 3.047714], [2.010031, 8.029957, 3.961361], [9.07364, 7.013427, 13.298964], [1.083643, 5.007804, 12.385317], [1.08481, 8.032471, 11.359985], [9.008325, 6.012623, 10.352604], [7.423925, 4.020448, 9.37398], [1.08481, 7.010914, 8.366599], [9.005643, 5.025268, 7.341267], [9.07364, 8.029957, 6.42762], [0.788636, 5.995555, 5.19449]]}}, {"cell": "Σ5(310) tilt boundary with one Cu", "site": "interstitial, 9 neighbours at 2.36–3.08 Å and the next at 3.75", "energy_from_the_grain_eV": -0.728, "k_mesh": [4, 3, 2], "energy_eV": -1129510.0758362138, "stress_GPa": [[3.6344, 0.0, 0.7176], [0.0, 2.118, 0.0], [0.7176, 0.0, -1.8289]], "total_site_moment_bohr_magnetons": 0.0, "start_made_by": "relaxation in the learned potential PET-OMat", "start_angstrom": {"symbols": ["W", "W", "W", "W", "W", "W", "W", "W", "W", "W", "W", "W", "W", "W", "W", "W", "W", "W", "W", "W", "W", "W", "W", "W", "W", "W", "W", "W", "W", "W", "W", "W", "W", "W", "W", "W", "W", "W", "W", "W", "W", "W", "W", "W", "W", "W", "W", "W", "W", "W", "W", "W", "W", "W", "W", "W", "W", "W", "W", "W", "W", "W", "W", "W", "W", "W", "W", "W", "W", "W", "W", "W", "W", "W", "W", "W", "W", "W", "W", "W", "W", "W", "W", "W", "W", "W", "W", "W", "W", "W", "W", "W", "W", "W", "W", "W", "W", "W", "W", "W", "W", "W", "W", "W", "W", "W", "W", "W", "Cu"], "cell": [[9.5064, 0.0, 0.0], [0.0, 10.020625, 0.0], [0.0, 0.0, 18.675206]], "positions": [[2.374619, 4.038393, 14.537125], [3.624498, 2.007407, 15.769733], [3.693639, 5.008976, 16.668431], [2.111234, 3.026167, 17.699276], [0.530595, 1.013452, 0.011157], [3.702843, 4.021745, 1.000608], [2.12835, 2.012279, 2.007616], [2.112536, 5.027628, 3.03548], [3.654093, 3.051749, 3.943443], [1.127346, 2.008538, 13.308124], [2.640355, 0.001679, 12.403467], [2.63738, 3.027577, 11.374315], [1.049393, 1.013452, 10.388751], [8.958567, 9.036603, 9.419343], [2.632497, 2.014512, 8.389487], [1.041664, 0.04715, 7.47148], [1.104214, 3.031772, 6.444101], [2.430461, 1.070103, 5.208273], [3.959449, 9.047522, 14.537265], [5.210137, 7.015829, 15.770011], [5.27846, 0.001814, 16.670072], [3.700132, 8.037594, 17.688636], [2.113944, 6.009962, 0.017537], [5.295094, 9.037994, 0.998741], [3.747111, 6.990756, 1.956477], [3.727336, 0.033755, 3.033498], [5.242894, 8.033845, 3.949981], [2.709282, 7.01666, 13.304738], [4.222465, 5.008512, 12.403765], [4.21873, 8.036895, 11.37902], [2.633635, 6.014152, 10.370838], [1.049384, 4.024679, 9.391385], [4.206037, 7.01064, 8.395532], [2.630624, 5.032822, 7.347915], [2.718645, 8.006514, 6.44672], [3.979011, 5.994123, 5.195936], [5.543195, 4.036006, 14.537556], [6.792621, 2.006806, 15.771474], [6.863925, 5.008512, 16.671348], [5.281735, 3.025731, 17.699968], [3.702182, 1.00762, 0.025802], [6.872036, 4.02436, 1.009459], [5.294543, 2.010135, 2.013199], [5.29522, 5.026644, 3.038913], [6.805187, 3.030835, 3.962789], [4.293768, 2.006806, 13.30364], [5.807929, 0.001814, 12.405041], [5.804653, 3.025731, 11.375145], [4.216622, 1.007432, 10.369318], [2.633791, 9.033813, 9.399958], [5.791845, 2.010135, 8.386708], [4.207061, 0.017755, 7.353075], [4.281202, 3.030835, 6.437119], [5.543195, 0.981967, 5.199953], [7.12694, 9.047522, 14.537848], [8.377107, 7.01666, 15.770376], [8.446034, 0.001679, 16.671646], [6.867658, 8.036895, 17.696093], [5.293405, 6.007323, 0.016244], [8.452597, 9.033813, 0.99995], [6.880351, 7.01064, 2.004374], [6.879328, 0.017755, 3.046832], [8.367744, 8.006514, 3.953188], [5.876252, 7.015829, 13.305102], [7.39275, 5.008976, 12.406682], [7.386256, 8.037594, 11.386477], [5.792983, 6.007323, 10.383664], [4.214352, 4.02436, 9.390449], [7.339277, 6.990756, 8.44343], [5.791169, 5.026644, 7.360994], [5.843495, 8.033845, 6.449927], [7.107378, 5.994123, 5.203971], [8.71177, 4.038393, 14.537988], [0.452643, 2.008538, 15.76699], [0.522769, 5.009648, 16.672133], [8.449008, 3.027577, 17.700798], [6.869766, 1.007432, 0.03059], [0.530604, 4.024679, 1.008523], [8.453891, 2.014512, 2.01042], [8.455765, 5.032822, 3.051992], [0.475775, 3.031772, 3.955807], [7.461891, 2.007407, 13.305381], [8.976763, 0.002537, 12.409263], [8.975154, 3.026167, 11.375837], [7.384206, 1.00762, 10.374106], [5.791294, 9.037994, 9.401167], [8.958038, 2.012279, 8.392291], [7.359053, 0.033755, 7.366409], [7.432296, 3.051749, 6.456465], [8.655928, 1.070103, 5.191633], [0.789995, 9.045646, 14.537556], [2.038656, 7.014794, 15.767801], [2.109626, 0.002537, 16.66585], [0.528133, 8.037286, 17.696576], [8.452753, 6.014152, 0.02907], [2.127821, 9.036603, 0.980565], [0.5414, 7.012395, 2.001073], [0.538325, 0.04715, 2.928427], [2.227421, 7.955503, 3.821784], [9.047733, 7.014794, 13.307313], [1.05722, 5.009648, 12.40298], [1.051855, 8.037286, 11.378537], [8.972444, 6.009962, 10.382371], [7.383545, 4.021745, 9.3993], [1.038588, 7.012395, 8.398834], [8.973853, 5.027628, 7.364427], [8.858968, 7.955503, 6.578124], [0.789995, 6.062235, 5.199953], [0.789995, 9.159754, 5.199953]]}, "relaxed_by_dft_angstrom": {"symbols": ["W", "W", "W", "W", "W", "W", "W", "W", "W", "W", "W", "W", "W", "W", "W", "W", "W", "W", "W", "W", "W", "W", "W", "W", "W", "W", "W", "W", "W", "W", "W", "W", "W", "W", "W", "W", "W", "W", "W", "W", "W", "W", "W", "W", "W", "W", "W", "W", "W", "W", "W", "W", "W", "W", "W", "W", "W", "W", "W", "W", "W", "W", "W", "W", "W", "W", "W", "W", "W", "W", "W", "W", "W", "W", "W", "W", "W", "W", "W", "W", "W", "W", "W", "W", "W", "W", "W", "W", "W", "W", "W", "W", "W", "W", "W", "W", "W", "W", "W", "W", "W", "W", "W", "W", "W", "W", "W", "W", "Cu"], "cell": [[9.5064, 0.0, 0.0], [0.0, 10.020625, 0.0], [0.0, 0.0, 18.675206]], "positions": [[2.373878, 4.040393, 14.538677], [3.609164, 2.008228, 15.767501], [3.680882, 5.007868, 16.669017], [2.096238, 3.026339, 17.698036], [0.517299, 1.012838, 0.010292], [3.686818, 4.022251, 1.000702], [2.110523, 2.012356, 2.011892], [2.089458, 5.023275, 3.041547], [3.631625, 3.052195, 3.947153], [1.144557, 2.008513, 13.309924], [2.653187, 0.00049, 12.402705], [2.653158, 3.02836, 11.375255], [1.062689, 1.012838, 10.389615], [8.972894, 9.036809, 9.428683], [2.648657, 2.016442, 8.387175], [1.048061, 0.041639, 7.472458], [1.132511, 3.024051, 6.441006], [2.433817, 1.050212, 5.19997], [3.959454, 9.048477, 14.538702], [5.194118, 7.016103, 15.766853], [5.266475, 0.002589, 16.669748], [3.685242, 8.03796, 17.685525], [2.099878, 6.008269, 0.019375], [5.282539, 9.038577, 0.996626], [3.732977, 6.988673, 1.951848], [3.718398, 0.033755, 3.031942], [5.235006, 8.028289, 3.948221], [2.725497, 7.014385, 13.306126], [4.23535, 5.008038, 12.401557], [4.233665, 8.037004, 11.381173], [2.6474, 6.015262, 10.368053], [1.06429, 4.023741, 9.390726], [4.216328, 7.012945, 8.388818], [2.646278, 5.036287, 7.34185], [2.718193, 8.030314, 6.423054], [3.978471, 5.99498, 5.196512], [5.543194, 4.038308, 14.537557], [6.777725, 2.008003, 15.770815], [6.851038, 5.008038, 16.673556], [5.267283, 3.025414, 17.698879], [3.68761, 1.008401, 0.025174], [6.857994, 4.023693, 1.012377], [5.276163, 2.010807, 2.01697], [5.279136, 5.02812, 3.040593], [6.785761, 3.030298, 3.962795], [4.308663, 2.008003, 13.304299], [5.819914, 0.002589, 12.405366], [5.819106, 3.025414, 11.376235], [4.231116, 1.007059, 10.368567], [2.645441, 9.035241, 9.397589], [5.810226, 2.010807, 8.382937], [4.217659, 0.019483, 7.351429], [4.300628, 3.030298, 6.437113], [5.543194, 0.97736, 5.199954], [7.126935, 9.048477, 14.536411], [8.360891, 7.014385, 15.768988], [8.433202, 0.00049, 16.672408], [6.852724, 8.037004, 17.69394], [5.281483, 6.008384, 0.017892], [8.440948, 9.035241, 1.002319], [6.870061, 7.012945, 2.011089], [6.86873, 0.019483, 3.048479], [8.368196, 8.030314, 3.976854], [5.892271, 7.016103, 13.30826], [7.405507, 5.007868, 12.406096], [7.401147, 8.03796, 11.389588], [5.804905, 6.008384, 10.382016], [4.228395, 4.023693, 9.38753], [7.353411, 6.988673, 8.448059], [5.807253, 5.02812, 7.359314], [5.851383, 8.028289, 6.451686], [7.107917, 5.99498, 5.203395], [8.712511, 4.040393, 14.536436], [0.435432, 2.008513, 15.765189], [0.509902, 5.008805, 16.673973], [8.43323, 3.02836, 17.699858], [6.855273, 1.007059, 0.03134], [0.515699, 4.023741, 1.009181], [8.437731, 2.016442, 2.012732], [8.440111, 5.036287, 3.058058], [0.447477, 3.024051, 3.958901], [7.477225, 2.008228, 13.307612], [8.988534, 0.003464, 12.414542], [8.990151, 3.026339, 11.377077], [7.398779, 1.008401, 10.374734], [5.80385, 9.038577, 9.403281], [8.975865, 2.012356, 8.388016], [7.36799, 0.033755, 7.367965], [7.454764, 3.052195, 6.452754], [8.652571, 1.050212, 5.199938], [0.789994, 9.041708, 14.537557], [2.024221, 7.012501, 15.7671], [2.097854, 0.003464, 16.660571], [0.512657, 8.037471, 17.691946], [8.438989, 6.015262, 0.031855], [2.113494, 9.036809, 0.971224], [0.525115, 7.011713, 1.999738], [0.531928, 0.041639, 2.927449], [2.231172, 7.946277, 3.790565], [9.062168, 7.012501, 13.308014], [1.070087, 5.008805, 12.401141], [1.067332, 8.037471, 11.383167], [8.986511, 6.008269, 10.380533], [7.399571, 4.022251, 9.399205], [1.054874, 7.011713, 8.40017], [8.996931, 5.023275, 7.35836], [8.855217, 7.946277, 6.609343], [0.789994, 6.092702, 5.199954], [0.789994, 9.170269, 5.199954]]}}, {"cell": "Σ5(310) tilt boundary with one Cu", "site": "in place of one W, 0.3 Å from site 1, with like sites only 2.57 Å apart, 10 neighbours at 2.56–2.98 Å and the next at 3.36", "energy_from_the_grain_eV": -0.714, "k_mesh": [4, 3, 2], "energy_eV": -1119112.8114356901, "stress_GPa": [[5.7911, -0.0247, -0.4599], [-0.0247, 3.9786, -0.1694], [-0.4599, -0.1694, 1.1931]], "total_site_moment_bohr_magnetons": 0.0, "start_made_by": "relaxation in the learned potential PET-OMat", "start_angstrom": {"symbols": ["W", "W", "W", "W", "W", "W", "W", "W", "W", "W", "W", "W", "W", "W", "W", "W", "W", "W", "W", "W", "W", "W", "W", "W", "W", "W", "W", "W", "W", "W", "W", "W", "W", "W", "W", "W", "W", "W", "W", "W", "W", "W", "W", "W", "W", "W", "W", "W", "W", "W", "W", "W", "W", "W", "W", "W", "W", "W", "W", "W", "W", "W", "W", "W", "W", "W", "W", "W", "W", "W", "W", "W", "W", "W", "W", "W", "W", "W", "W", "W", "W", "W", "W", "W", "W", "W", "W", "W", "W", "W", "W", "Cu", "W", "W", "W", "W", "W", "W", "W", "W", "W", "W", "W", "W", "W", "W", "W", "W"], "cell": [[9.5064, 0.0, 0.0], [0.0, 10.020625, 0.0], [0.0, 0.0, 18.675206]], "positions": [[2.369841, 3.989231, 14.558592], [3.621401, 1.99475, 15.77829], [3.696294, 5.000079, 16.660716], [2.098053, 3.031824, 17.694443], [0.514439, 1.014693, 0.031906], [3.681637, 4.031497, 1.008706], [2.094497, 2.012484, 2.020316], [2.093172, 5.037932, 3.030454], [3.607189, 3.029537, 3.961678], [1.124499, 1.990995, 13.29785], [2.64248, -0.010493, 12.402477], [2.647443, 3.019464, 11.36833], [1.066622, 0.992577, 10.36156], [8.990284, 9.025724, 9.383665], [2.651747, 1.996937, 8.375851], [1.071787, 0.01187, 7.34685], [1.136636, 3.019186, 6.434936], [2.375707, 0.99288, 5.200182], [3.944367, 9.06035, 14.543601], [5.194081, 7.029916, 15.790114], [5.270463, 0.001578, 16.690265], [3.713702, 8.054287, 17.741698], [2.104131, 6.043321, -0.016737], [5.271605, 9.041844, 1.024961], [3.680677, 7.016202, 2.026673], [3.676049, 0.023402, 3.050441], [5.192734, 8.034944, 3.963169], [2.655171, 6.985264, 13.384141], [4.207992, 5.019901, 12.416488], [4.20704, 8.017905, 11.405012], [2.645575, 6.011085, 10.378655], [1.066167, 4.017703, 9.384369], [4.233604, 7.010871, 8.382596], [2.653761, 5.02452, 7.35151], [2.723513, 8.027713, 6.435579], [3.959558, 5.998039, 5.200763], [5.538047, 4.041305, 14.539286], [6.784877, 2.007824, 15.772221], [6.859231, 5.022049, 16.668424], [5.27379, 3.030633, 17.706877], [3.678256, 1.017539, 0.038891], [6.854349, 4.032454, 1.007455], [5.264049, 2.010635, 2.024281], [5.26167, 5.033571, 3.047235], [6.78016, 3.030488, 3.959483], [4.29699, 1.997271, 13.306512], [5.814052, -0.006574, 12.392855], [5.812344, 3.021029, 11.369098], [4.233278, 0.993591, 10.36413], [2.651185, 9.022924, 9.390853], [5.819455, 1.998631, 8.375326], [4.239021, 0.013142, 7.34849], [4.304129, 3.02072, 6.436203], [5.544781, 0.99523, 5.200362], [7.115512, 9.052502, 14.535544], [8.38876, 7.028901, 15.768382], [8.438565, 0.001209, 16.679865], [6.863523, 8.039326, 17.707131], [5.268344, 6.019781, 0.034452], [8.434312, 9.041595, 1.017845], [6.852767, 7.01792, 2.017627], [6.847642, 0.023833, 3.055726], [8.364261, 8.03461, 3.960106], [5.874365, 7.011185, 13.312329], [7.389003, 5.003328, 12.39269], [7.390084, 8.031213, 11.361279], [5.810463, 6.011561, 10.367155], [4.232938, 4.019662, 9.387756], [7.402659, 7.009181, 8.373578], [5.821645, 5.025262, 7.349064], [5.890039, 8.029046, 6.435988], [7.128933, 5.999546, 5.196688], [8.713251, 4.043943, 14.537211], [0.443331, 1.994698, 15.766803], [0.547802, 5.038969, 16.634423], [8.44358, 3.039885, 17.695332], [6.852707, 1.009226, 0.038026], [0.516225, 4.035522, 1.000811], [8.434971, 2.011586, 2.019621], [8.43405, 5.034468, 3.042969], [0.442057, 3.029197, 3.958784], [7.468179, 1.999236, 13.300773], [8.986439, -0.013469, 12.398087], [8.983619, 3.016119, 11.364392], [7.402382, 0.99821, 10.357853], [5.814957, 9.026779, 9.384611], [8.98942, 1.997681, 8.373088], [7.408138, 0.012395, 7.346541], [7.472737, 3.019889, 6.434668], [8.71397, 0.993681, 5.197409], [0.799588, 9.018317, 14.525528], [2.1607, 7.081962, 15.876048], [2.103583, -0.033208, 16.663051], [0.519239, 8.046321, 17.696276], [8.445579, 6.022457, 0.022165], [2.095428, 9.040029, 1.012996], [0.514133, 7.019767, 2.016101], [0.509789, 0.023702, 3.046648], [2.022847, 8.033477, 3.961168], [9.017434, 7.009191, 13.285024], [1.055383, 5.002898, 12.407157], [1.066561, 8.01592, 11.380929], [8.984236, 6.007921, 10.357629], [7.401496, 4.019038, 9.381927], [1.067484, 7.007869, 8.376193], [8.991375, 5.023858, 7.346092], [9.061387, 8.027653, 6.43327], [0.792458, 5.995154, 5.197131]]}, "relaxed_by_dft_angstrom": {"symbols": ["W", "W", "W", "W", "W", "W", "W", "W", "W", "W", "W", "W", "W", "W", "W", "W", "W", "W", "W", "W", "W", "W", "W", "W", "W", "W", "W", "W", "W", "W", "W", "W", "W", "W", "W", "W", "W", "W", "W", "W", "W", "W", "W", "W", "W", "W", "W", "W", "W", "W", "W", "W", "W", "W", "W", "W", "W", "W", "W", "W", "W", "W", "W", "W", "W", "W", "W", "W", "W", "W", "W", "W", "W", "W", "W", "W", "W", "W", "W", "W", "W", "W", "W", "W", "W", "W", "W", "W", "W", "W", "W", "Cu", "W", "W", "W", "W", "W", "W", "W", "W", "W", "W", "W", "W", "W", "W", "W", "W"], "cell": [[9.5064, 0.0, 0.0], [0.0, 10.020625, 0.0], [0.0, 0.0, 18.675206]], "positions": [[2.359312, 4.016149, 14.563379], [3.611411, 2.000734, 15.774693], [3.685734, 5.007487, 16.672702], [2.087712, 3.02901, 17.687927], [0.50723, 1.012702, 0.030399], [3.673022, 4.032438, 1.008196], [2.085508, 2.011651, 2.018742], [2.087301, 5.039289, 3.022907], [3.595174, 3.0291, 3.963356], [1.135215, 1.9994, 13.296982], [2.643227, -0.010925, 12.401906], [2.656012, 3.016876, 11.371187], [1.071546, 0.993755, 10.360078], [8.99555, 9.025651, 9.384946], [2.658729, 1.995694, 8.376063], [1.076249, 0.012786, 7.347314], [1.143477, 3.018502, 6.435283], [2.371666, 0.990123, 5.199718], [3.943187, 9.067274, 14.535375], [5.168664, 7.034273, 15.78755], [5.264273, 0.001864, 16.690515], [3.709316, 8.06355, 17.753615], [2.095498, 6.040793, -0.015468], [5.265075, 9.04259, 1.029122], [3.674242, 7.014141, 2.030731], [3.670374, 0.02525, 3.049387], [5.180292, 8.034018, 3.96837], [2.648034, 6.980825, 13.372368], [4.211767, 5.015987, 12.426907], [4.215187, 8.015951, 11.408504], [2.652053, 6.004841, 10.376078], [1.074131, 4.016076, 9.383147], [4.242289, 7.011264, 8.385337], [2.65882, 5.023322, 7.350889], [2.728613, 8.026993, 6.437322], [3.958779, 5.99602, 5.19866], [5.530865, 4.025624, 14.544565], [6.778655, 2.002932, 15.772229], [6.851677, 5.024852, 16.665924], [5.26581, 3.031335, 17.704208], [3.67215, 1.019682, 0.036291], [6.848506, 4.032663, 1.005259], [5.257113, 2.01074, 2.026055], [5.257259, 5.030939, 3.049188], [6.776117, 3.027959, 3.955056], [4.307241, 1.998405, 13.307674], [5.821243, -0.009233, 12.391821], [5.820958, 3.020521, 11.370909], [4.239344, 0.993114, 10.362457], [2.656707, 9.023426, 9.390604], [5.826717, 1.99757, 8.373973], [4.245091, 0.012985, 7.346902], [4.309202, 3.021168, 6.435881], [5.543348, 0.999742, 5.201681], [7.113532, 9.064505, 14.532484], [8.364335, 7.028384, 15.768218], [8.433955, -0.00298, 16.683061], [6.855951, 8.040102, 17.704419], [5.262492, 6.018506, 0.037526], [8.427916, 9.041266, 1.019283], [6.845667, 7.017347, 2.02065], [6.844361, 0.024692, 3.056068], [8.358497, 8.032138, 3.963531], [5.895392, 7.006131, 13.317001], [7.395675, 4.99806, 12.395742], [7.397035, 8.028355, 11.367647], [5.816824, 6.010933, 10.370287], [4.240797, 4.020879, 9.389101], [7.409626, 7.008909, 8.373319], [5.825371, 5.024847, 7.349522], [5.898433, 8.027321, 6.437038], [7.125688, 5.994935, 5.194094], [8.710301, 4.035115, 14.541576], [0.439354, 1.988138, 15.767956], [0.556044, 5.057567, 16.620291], [8.437681, 3.038969, 17.689581], [6.847678, 1.01092, 0.037344], [0.510142, 4.039551, 0.994645], [8.4288, 2.011393, 2.018546], [8.42782, 5.032984, 3.041658], [0.435651, 3.028481, 3.959417], [7.477946, 1.998005, 13.302296], [8.996265, -0.01187, 12.403899], [8.99029, 3.016006, 11.366118], [7.407655, 0.995552, 10.356655], [5.823799, 9.026705, 9.38366], [8.995568, 1.99685, 8.372907], [7.414341, 0.014875, 7.345458], [7.478085, 3.023048, 6.433497], [8.70901, 0.992745, 5.194001], [0.808675, 9.003099, 14.509748], [2.216095, 7.110342, 15.890291], [2.101199, -0.036244, 16.661022], [0.509772, 8.042132, 17.689218], [8.436818, 6.021758, 0.019683], [2.087222, 9.040767, 1.013818], [0.507798, 7.018128, 2.017518], [0.504099, 0.023166, 3.045357], [2.016536, 8.033449, 3.965454], [9.030258, 7.005039, 13.295512], [1.052983, 4.997658, 12.399966], [1.071345, 8.016633, 11.377267], [8.9887, 6.00546, 10.357607], [7.408296, 4.01916, 9.382114], [1.074561, 7.005336, 8.375641], [8.996131, 5.024876, 7.345178], [9.070449, 8.028381, 6.432577], [0.792322, 5.994093, 5.19669]]}}, {"cell": "Σ5(310) tilt boundary with one Cu", "site": "in place of one W, 0.1 Å from site 3, 13 neighbours at 2.65–3.21 Å and the next at 4.15", "energy_from_the_grain_eV": -0.343, "k_mesh": [4, 3, 2], "energy_eV": -1119112.4469803907, "stress_GPa": [[5.9002, -0.1072, -0.1219], [-0.1072, 3.9725, 0.142], [-0.1219, 0.142, 0.8306]], "total_site_moment_bohr_magnetons": 0.0, "start_made_by": "relaxation in the learned potential PET-OMat", "start_angstrom": {"symbols": ["W", "W", "W", "W", "W", "W", "W", "W", "W", "W", "W", "W", "W", "W", "W", "W", "W", "W", "W", "W", "W", "W", "W", "W", "W", "W", "W", "W", "W", "W", "W", "W", "W", "W", "W", "W", "W", "W", "W", "W", "W", "W", "W", "W", "W", "W", "W", "W", "W", "W", "W", "W", "W", "W", "W", "W", "W", "W", "W", "W", "W", "Cu", "W", "W", "W", "W", "W", "W", "W", "W", "W", "W", "W", "W", "W", "W", "W", "W", "W", "W", "W", "W", "W", "W", "W", "W", "W", "W", "W", "W", "W", "W", "W", "W", "W", "W", "W", "W", "W", "W", "W", "W", "W", "W", "W", "W", "W", "W"], "cell": [[9.5064, 0.0, 0.0], [0.0, 10.020625, 0.0], [0.0, 0.0, 18.675206]], "positions": [[2.37372, 4.041899, 14.540496], [3.593143, 2.008901, 15.770891], [3.659664, 5.015157, 16.687751], [2.074223, 3.027574, 17.714325], [0.48451, 1.007778, 0.043466], [3.653011, 4.030466, 1.022787], [2.071665, 2.007128, 2.02608], [2.076289, 5.033253, 3.055707], [3.590852, 3.012878, 3.959426], [1.156097, 2.003545, 13.304379], [2.672486, -0.002393, 12.390143], [2.67552, 3.020637, 11.363294], [1.092549, 1.000835, 10.355366], [9.014725, 9.027343, 9.375123], [2.678958, 1.99948, 8.36661], [1.089628, 0.013488, 7.344425], [1.166842, 3.023763, 6.423927], [2.375707, 0.98245, 5.200008], [3.959171, 9.050007, 14.541168], [5.179075, 7.021326, 15.77699], [5.244451, 0.00346, 16.687833], [3.660099, 8.039532, 17.719061], [2.071048, 6.025716, 0.049957], [5.241564, 9.036672, 1.031922], [3.653382, 7.018223, 2.037067], [3.671307, 0.022833, 3.043693], [5.161568, 8.058196, 3.962948], [2.740058, 7.012502, 13.306119], [4.257154, 5.007047, 12.388735], [4.259564, 8.030552, 11.36569], [2.677692, 6.009953, 10.355772], [1.094667, 4.017663, 9.375174], [4.257934, 7.006607, 8.371579], [2.680993, 5.021852, 7.343155], [2.742158, 8.029226, 6.429883], [3.961196, 6.002739, 5.199182], [5.543201, 4.04038, 14.539381], [6.763314, 2.006334, 15.778023], [6.828829, 5.013129, 16.687254], [5.242594, 3.029736, 17.709575], [3.657188, 1.006941, 0.042662], [6.82329, 4.029308, 1.025676], [5.234064, 2.012177, 2.020012], [5.250659, 5.022835, 3.066795], [6.76008, 2.970215, 3.952749], [4.324786, 2.002933, 13.304813], [5.841477, -0.002819, 12.389105], [5.844499, 3.019785, 11.36332], [4.261924, 0.999136, 10.356253], [2.67534, 9.026737, 9.380864], [5.849153, 1.994716, 8.365272], [4.259511, 0.012093, 7.347571], [4.348313, 2.993061, 6.41171], [5.534403, 0.907699, 5.217274], [7.127565, 9.052005, 14.539859], [8.346294, 7.020897, 15.775953], [8.412313, 0.003277, 16.68581], [6.827071, 8.040171, 17.715859], [5.24155, 6.015618, 0.048896], [8.410224, 9.031572, 1.021708], [6.817075, 7.031771, 2.032775], [6.862883, 0.116777, 3.047601], [8.275001, 8.079576, 3.97985], [5.909077, 7.012944, 13.306957], [7.425444, 5.007835, 12.389167], [7.428087, 8.030563, 11.365162], [5.84631, 6.009406, 10.356181], [4.264062, 4.015475, 9.373033], [7.431035, 7.007084, 8.368937], [5.846159, 5.019682, 7.341235], [5.914248, 8.020355, 6.421252], [7.129186, 6.000335, 5.190634], [8.711466, 4.042607, 14.539246], [0.423466, 2.009731, 15.77075], [0.491543, 5.015469, 16.688862], [8.41213, 3.030108, 17.708065], [6.825408, 0.999839, 0.065587], [0.486396, 4.030453, 1.024118], [8.418464, 2.017755, 2.013999], [8.410816, 5.037548, 3.066529], [0.417178, 3.01593, 3.959247], [7.493246, 2.003596, 13.306677], [9.009597, -0.002002, 12.389329], [9.012699, 3.020537, 11.363895], [7.430849, 0.999474, 10.353727], [5.846339, 9.024691, 9.374788], [9.015072, 1.99972, 8.366273], [7.428403, 0.006687, 7.334393], [7.501695, 3.020714, 6.42676], [8.73808, 1.006086, 5.233398], [0.789424, 9.051189, 14.54083], [2.009883, 7.020618, 15.772641], [2.075367, 0.002124, 16.691344], [0.489785, 8.038017, 17.716261], [8.408615, 6.016067, 0.047986], [2.068023, 9.037513, 1.026434], [0.472351, 7.02284, 2.046464], [0.459895, 0.022763, 3.050287], [1.992403, 8.046962, 3.966262], [9.077506, 7.013521, 13.306825], [1.087825, 5.007934, 12.389215], [1.089819, 8.03108, 11.364713], [9.01528, 6.010188, 10.356798], [7.431366, 4.016868, 9.376441], [1.091436, 7.008529, 8.366214], [9.01499, 5.023508, 7.345611], [9.079718, 8.022684, 6.413413], [0.788492, 5.993088, 5.195309]]}, "relaxed_by_dft_angstrom": {"symbols": ["W", "W", "W", "W", "W", "W", "W", "W", "W", "W", "W", "W", "W", "W", "W", "W", "W", "W", "W", "W", "W", "W", "W", "W", "W", "W", "W", "W", "W", "W", "W", "W", "W", "W", "W", "W", "W", "W", "W", "W", "W", "W", "W", "W", "W", "W", "W", "W", "W", "W", "W", "W", "W", "W", "W", "W", "W", "W", "W", "W", "W", "Cu", "W", "W", "W", "W", "W", "W", "W", "W", "W", "W", "W", "W", "W", "W", "W", "W", "W", "W", "W", "W", "W", "W", "W", "W", "W", "W", "W", "W", "W", "W", "W", "W", "W", "W", "W", "W", "W", "W", "W", "W", "W", "W", "W", "W", "W", "W"], "cell": [[9.5064, 0.0, 0.0], [0.0, 10.020625, 0.0], [0.0, 0.0, 18.675206]], "positions": [[2.370803, 4.046584, 14.541409], [3.592201, 2.009431, 15.770665], [3.660807, 5.015686, 16.686152], [2.072514, 3.033093, 17.712381], [0.484147, 1.012329, 0.044065], [3.652196, 4.036791, 1.021972], [2.068802, 2.007844, 2.024923], [2.075162, 5.034971, 3.058212], [3.589272, 3.013135, 3.964022], [1.159402, 2.003261, 13.305504], [2.67348, -0.003634, 12.389336], [2.677106, 3.019972, 11.363563], [1.093361, 1.001611, 10.354901], [9.015931, 9.029456, 9.373943], [2.683089, 2.0005, 8.365192], [1.087826, 0.01395, 7.345822], [1.176631, 3.017696, 6.421064], [2.383299, 0.974667, 5.198566], [3.957305, 9.04763, 14.53868], [5.178842, 7.020693, 15.778934], [5.242641, 0.006768, 16.687805], [3.652065, 8.039738, 17.711299], [2.070302, 6.027104, 0.049559], [5.23228, 9.037746, 1.024691], [3.654774, 7.021987, 2.04257], [3.679857, 0.027931, 3.045957], [5.159075, 8.064242, 3.974], [2.743137, 7.011307, 13.30897], [4.259471, 5.00414, 12.3889], [4.259595, 8.028732, 11.365643], [2.677956, 6.008906, 10.355537], [1.096596, 4.017908, 9.373092], [4.256902, 7.001751, 8.372997], [2.683142, 5.019516, 7.336995], [2.735384, 8.027201, 6.4312], [3.960728, 6.007658, 5.206656], [5.54192, 4.038091, 14.540857], [6.763056, 2.00412, 15.783476], [6.828709, 5.014949, 16.687246], [5.243264, 3.030203, 17.710217], [3.654227, 1.012192, 0.041906], [6.822325, 4.037101, 1.028009], [5.226181, 2.020906, 2.022047], [5.252705, 5.022035, 3.071924], [6.762644, 2.962372, 3.953994], [4.327187, 2.002675, 13.305996], [5.843024, -0.005295, 12.387705], [5.846743, 3.018017, 11.363457], [4.262673, 0.997612, 10.355908], [2.676193, 9.026588, 9.380119], [5.853334, 1.992018, 8.365873], [4.257434, 0.009873, 7.347275], [4.358408, 2.977877, 6.408495], [5.543933, 0.875811, 5.213395], [7.125671, 9.052178, 14.5387], [8.344125, 7.022958, 15.775986], [8.408479, 0.006293, 16.687005], [6.82351, 8.042174, 17.716614], [5.23874, 6.018243, 0.052808], [8.419232, 9.032083, 1.018179], [6.812335, 7.049341, 2.039204], [6.859915, 0.097341, 2.983325], [8.282679, 8.08274, 3.991337], [5.909865, 7.012697, 13.308811], [7.426878, 5.006312, 12.389126], [7.429026, 8.029651, 11.365943], [5.846521, 6.008053, 10.357079], [4.265616, 4.013437, 9.370259], [7.431078, 7.003793, 8.373073], [5.845617, 5.01715, 7.338753], [5.903753, 8.014072, 6.434583], [7.130562, 6.009924, 5.184172], [8.708257, 4.045533, 14.540444], [0.421166, 2.011187, 15.771064], [0.490347, 5.017556, 16.689363], [8.408259, 3.030632, 17.707983], [6.824966, 0.999055, 0.07547], [0.485347, 4.034398, 1.024489], [8.409048, 2.024722, 2.018299], [8.408708, 5.041806, 3.066494], [0.417354, 3.019652, 3.961134], [7.496186, 2.004015, 13.307111], [9.010733, -0.002586, 12.388861], [9.013556, 3.019875, 11.365128], [7.432059, 0.998698, 10.352891], [5.84807, 9.024263, 9.373586], [9.015824, 2.000724, 8.366223], [7.4247, 0.0028, 7.327281], [7.499829, 3.021146, 6.427307], [8.755071, 0.998956, 5.236918], [0.787881, 9.050563, 14.536832], [2.006136, 7.020404, 15.774236], [2.073235, 0.006759, 16.689674], [0.487894, 8.039957, 17.712543], [8.405394, 6.018173, 0.049601], [2.069343, 9.040835, 1.026848], [0.475681, 7.02402, 2.04611], [0.460461, 0.026657, 3.055038], [1.991067, 8.045544, 3.967011], [9.080092, 7.013767, 13.308477], [1.089027, 5.005437, 12.387686], [1.090544, 8.029855, 11.363897], [9.015775, 6.010305, 10.356171], [7.432823, 4.015842, 9.37616], [1.092613, 7.005309, 8.366853], [9.016346, 5.021991, 7.343735], [9.070683, 8.02196, 6.419923], [0.785789, 5.99877, 5.199123]]}}, {"cell": "clean Σ5(210) tilt boundary", "k_mesh": [4, 5, 2], "energy_eV": -873348.3189772194, "stress_GPa": [[3.3706, -0.0, -0.0], [-0.0, 5.5311, -0.2072], [-0.0, -0.2072, -0.4242]], "total_site_moment_bohr_magnetons": 0.0, "start_made_by": "relaxation in the learned potential PET-OMat", "start_angstrom": {"symbols": ["W", "W", "W", "W", "W", "W", "W", "W", "W", "W", "W", "W", "W", "W", "W", "W", "W", "W", "W", "W", "W", "W", "W", "W", "W", "W", "W", "W", "W", "W", "W", "W", "W", "W", "W", "W", "W", "W", "W", "W", "W", "W", "W", "W", "W", "W", "W", "W", "W", "W", "W", "W", "W", "W", "W", "W", "W", "W", "W", "W", "W", "W", "W", "W", "W", "W", "W", "W", "W", "W", "W", "W", "W", "W", "W", "W", "W", "W", "W", "W", "W", "W", "W", "W"], "cell": [[9.5064, 0.0, 0.0], [0.0, 7.085652, -0.0], [0.0, 3.306638, 20.520443]], "positions": [[3.970209, 3.600212, 15.519647], [0.779628, 8.123897, 16.835357], [2.358479, 5.814654, 17.08991], [0.761426, 3.705088, 18.057112], [2.355851, 8.637612, 18.879548], [0.770476, 6.485884, 19.421484], [2.352271, 4.395196, 20.117152], [0.767871, 5.997324, 0.43363], [2.354876, 3.906635, 1.129298], [0.771451, 1.754907, 1.671234], [2.345826, 6.687431, 2.49367], [0.774079, 4.577866, 3.460872], [2.364028, 2.268622, 3.715425], [8.723409, 6.792307, 5.031135], [2.373225, 8.440734, 14.781387], [0.788469, 6.260238, 14.281491], [2.377151, 4.167662, 13.43645], [0.790632, 9.103131, 12.713477], [2.374877, 6.957608, 12.073892], [0.790309, 4.85036, 11.343354], [2.374733, 2.725587, 10.60598], [0.790333, 7.666932, 9.944802], [2.374709, 5.542159, 9.207428], [0.790477, 3.434911, 8.47689], [2.375032, 1.289388, 7.837305], [0.792751, 6.224857, 7.114332], [2.372869, 4.132281, 6.269291], [0.788825, 1.951785, 5.769395], [7.139009, 3.600212, 15.519647], [3.948428, 8.123897, 16.835357], [5.527279, 5.814654, 17.08991], [3.930226, 3.705088, 18.057112], [5.524651, 8.637612, 18.879548], [3.939276, 6.485884, 19.421484], [5.521071, 4.395196, 20.117152], [3.936671, 5.997324, 0.43363], [5.523676, 3.906635, 1.129298], [3.940251, 1.754907, 1.671234], [5.514626, 6.687431, 2.49367], [3.942879, 4.577866, 3.460872], [5.532828, 2.268622, 3.715425], [2.385809, 6.792307, 5.031135], [5.542025, 8.440734, 14.781387], [3.957269, 6.260238, 14.281491], [5.545951, 4.167662, 13.43645], [3.959432, 9.103131, 12.713477], [5.543677, 6.957608, 12.073892], [3.959109, 4.85036, 11.343354], [5.543533, 2.725587, 10.60598], [3.959133, 7.666932, 9.944802], [5.543509, 5.542159, 9.207428], [3.959277, 3.434911, 8.47689], [5.543832, 1.289388, 7.837305], [3.961551, 6.224857, 7.114332], [5.541669, 4.132281, 6.269291], [3.957625, 1.951785, 5.769395], [0.801409, 3.600212, 15.519647], [7.117228, 8.123897, 16.835357], [8.696079, 5.814654, 17.08991], [7.099026, 3.705088, 18.057112], [8.693451, 8.637612, 18.879548], [7.108076, 6.485884, 19.421484], [8.689871, 4.395196, 20.117152], [7.105471, 5.997324, 0.43363], [8.692476, 3.906635, 1.129298], [7.109051, 1.754907, 1.671234], [8.683426, 6.687431, 2.49367], [7.111679, 4.577866, 3.460872], [8.701628, 2.268622, 3.715425], [5.554609, 6.792307, 5.031135], [8.710825, 8.440734, 14.781387], [7.126069, 6.260238, 14.281491], [8.714751, 4.167662, 13.43645], [7.128232, 9.103131, 12.713477], [8.712477, 6.957608, 12.073892], [7.127909, 4.85036, 11.343354], [8.712333, 2.725587, 10.60598], [7.127933, 7.666932, 9.944802], [8.712309, 5.542159, 9.207428], [7.128077, 3.434911, 8.47689], [8.712632, 1.289388, 7.837305], [7.130351, 6.224857, 7.114332], [8.710469, 4.132281, 6.269291], [7.126425, 1.951785, 5.769395]]}, "relaxed_by_dft_angstrom": {"symbols": ["W", "W", "W", "W", "W", "W", "W", "W", "W", "W", "W", "W", "W", "W", "W", "W", "W", "W", "W", "W", "W", "W", "W", "W", "W", "W", "W", "W", "W", "W", "W", "W", "W", "W", "W", "W", "W", "W", "W", "W", "W", "W", "W", "W", "W", "W", "W", "W", "W", "W", "W", "W", "W", "W", "W", "W", "W", "W", "W", "W", "W", "W", "W", "W", "W", "W", "W", "W", "W", "W", "W", "W", "W", "W", "W", "W", "W", "W", "W", "W", "W", "W", "W", "W"], "cell": [[9.5064, 0.0, 0.0], [0.0, 7.085652, 0.0], [0.0, 3.306638, 20.520443]], "positions": [[3.996915, 3.588903, 15.539296], [0.775267, 8.171619, 16.817255], [2.34788, 5.810677, 17.122332], [0.736823, 3.701571, 18.064305], [2.341086, 8.6205, 18.886133], [0.757346, 6.487982, 19.422564], [2.335511, 4.38627, 20.125752], [0.751111, 6.006249, 0.42503], [2.341746, 3.904537, 1.128218], [0.756686, 1.772019, 1.664649], [2.321223, 6.690948, 2.486477], [0.76348, 4.581842, 3.42845], [2.359667, 2.2209, 3.733527], [8.750115, 6.803617, 5.011486], [2.380183, 8.383916, 14.762069], [0.794782, 6.221426, 14.262288], [2.389247, 4.145923, 13.441897], [0.799712, 9.100869, 12.711982], [2.382005, 6.95183, 12.055969], [0.797826, 4.84338, 11.342468], [2.383155, 2.723658, 10.603787], [0.798755, 7.668861, 9.946995], [2.382226, 5.549139, 9.208314], [0.797605, 3.440689, 8.494813], [2.384112, 1.29165, 7.8388], [0.804847, 6.246596, 7.108885], [2.379182, 4.171093, 6.288494], [0.795783, 2.008603, 5.788713], [7.165715, 3.588903, 15.539296], [3.944067, 8.171619, 16.817255], [5.51668, 5.810677, 17.122332], [3.905623, 3.701571, 18.064305], [5.509886, 8.6205, 18.886133], [3.926146, 6.487982, 19.422564], [5.504311, 4.38627, 20.125752], [3.919911, 6.006249, 0.42503], [5.510546, 3.904537, 1.128218], [3.925486, 1.772019, 1.664649], [5.490023, 6.690948, 2.486477], [3.93228, 4.581842, 3.42845], [5.528467, 2.2209, 3.733527], [2.412515, 6.803617, 5.011486], [5.548983, 8.383916, 14.762069], [3.963582, 6.221426, 14.262288], [5.558047, 4.145923, 13.441897], [3.968512, 9.100869, 12.711982], [5.550805, 6.95183, 12.055969], [3.966626, 4.84338, 11.342468], [5.551955, 2.723658, 10.603787], [3.967555, 7.668861, 9.946995], [5.551026, 5.549139, 9.208314], [3.966405, 3.440689, 8.494813], [5.552912, 1.29165, 7.8388], [3.973647, 6.246596, 7.108885], [5.547982, 4.171093, 6.288494], [3.964583, 2.008603, 5.788713], [0.828115, 3.588903, 15.539296], [7.112867, 8.171619, 16.817255], [8.68548, 5.810677, 17.122332], [7.074423, 3.701571, 18.064305], [8.678686, 8.6205, 18.886133], [7.094946, 6.487982, 19.422564], [8.673111, 4.38627, 20.125752], [7.088711, 6.006249, 0.42503], [8.679346, 3.904537, 1.128218], [7.094286, 1.772019, 1.664649], [8.658823, 6.690948, 2.486477], [7.10108, 4.581842, 3.42845], [8.697267, 2.2209, 3.733527], [5.581315, 6.803617, 5.011486], [8.717783, 8.383916, 14.762069], [7.132382, 6.221426, 14.262288], [8.726847, 4.145923, 13.441897], [7.137312, 9.100869, 12.711982], [8.719605, 6.95183, 12.055969], [7.135426, 4.84338, 11.342468], [8.720755, 2.723658, 10.603787], [7.136355, 7.668861, 9.946995], [8.719826, 5.549139, 9.208314], [7.135205, 3.440689, 8.494813], [8.721712, 1.29165, 7.8388], [7.142447, 6.246596, 7.108885], [8.716782, 4.171093, 6.288494], [7.133383, 2.008603, 5.788713]]}}, {"cell": "Σ5(210) tilt boundary with one Cu", "site": "interstitial, 10 neighbours at 2.42–3.02 Å and the next at 3.97", "energy_from_the_grain_eV": -1.633, "k_mesh": [4, 5, 2], "energy_eV": -879979.6225680402, "stress_GPa": [[0.6965, -0.0067, -0.2783], [-0.0067, 4.1832, -0.9513], [-0.2783, -0.9513, -2.5944]], "total_site_moment_bohr_magnetons": 0.0, "start_made_by": "relaxation in the learned potential PET-OMat", "start_angstrom": {"symbols": ["W", "W", "W", "W", "W", "W", "W", "W", "W", "W", "W", "W", "W", "W", "W", "W", "W", "W", "W", "W", "W", "W", "W", "W", "W", "W", "W", "W", "W", "W", "W", "W", "W", "W", "W", "W", "W", "W", "W", "W", "W", "W", "W", "W", "W", "W", "W", "W", "W", "W", "W", "W", "W", "W", "W", "W", "W", "W", "W", "W", "W", "W", "W", "W", "W", "W", "W", "W", "W", "W", "W", "W", "W", "W", "W", "W", "W", "W", "W", "W", "W", "W", "W", "W", "Cu"], "cell": [[9.5064, 0.0, 0.0], [0.0, 7.085652, 0.0], [0.0, 3.306638, 20.520443]], "positions": [[4.564315, 3.697164, 15.60746], [0.758792, 8.123902, 16.815387], [2.357671, 5.835156, 17.151555], [0.717626, 3.78132, 18.192806], [2.353496, 8.694156, 18.88275], [0.775432, 6.572371, 19.468191], [2.351485, 4.465569, 20.178942], [0.768005, 6.081367, 0.449635], [2.355129, 3.985276, 1.159077], [0.768332, 1.850884, 1.705769], [2.343611, 6.767863, 2.49695], [0.77436, 4.656985, 3.467955], [2.363925, 2.2923, 3.757696], [8.737628, 6.832139, 5.018191], [2.375282, 8.285834, 14.70984], [0.792585, 6.147422, 14.240342], [2.380426, 4.073222, 13.611514], [0.7913, 9.060569, 12.713035], [2.375447, 6.891755, 12.045522], [0.817075, 4.796114, 11.330811], [2.376743, 2.67882, 10.621056], [0.796289, 7.624432, 9.938486], [2.375834, 5.508799, 9.197865], [0.79578, 3.404063, 8.492853], [2.377404, 1.260872, 7.841012], [0.79927, 6.213722, 7.092327], [2.374629, 4.154666, 6.300382], [0.79285, 1.99333, 5.793061], [7.148263, 3.636489, 15.542243], [3.969058, 8.123902, 16.815387], [5.555215, 5.871396, 17.209033], [3.969597, 3.78132, 18.192806], [5.524089, 8.69953, 18.902037], [3.934826, 6.572371, 19.468191], [5.531238, 4.475392, 20.189332], [3.934966, 6.081367, 0.449635], [5.522773, 3.988184, 1.16405], [3.93866, 1.850884, 1.705769], [5.512938, 6.768492, 2.499583], [3.940982, 4.656985, 3.467955], [5.531495, 2.29221, 3.758915], [2.395063, 6.831335, 5.019332], [5.566858, 8.309495, 14.724583], [3.956673, 6.147422, 14.240342], [5.575379, 4.076148, 13.297462], [3.963509, 9.060569, 12.713035], [5.538438, 6.895087, 12.027384], [3.934594, 4.796114, 11.330811], [5.538256, 2.669344, 10.56711], [3.957198, 7.624432, 9.938486], [5.536087, 5.511294, 9.184475], [3.955114, 3.404063, 8.492853], [5.544383, 1.255367, 7.827953], [3.961583, 6.213722, 7.092327], [5.540598, 4.154254, 6.296975], [3.957715, 1.99333, 5.793061], [0.225811, 3.697164, 15.60746], [7.117125, 8.276131, 16.814702], [8.666528, 5.871396, 17.209033], [7.096811, 3.762495, 18.096516], [8.689304, 8.69953, 18.902037], [7.108329, 6.580031, 19.465294], [8.678132, 4.475392, 20.189332], [7.104685, 6.085577, 0.447112], [8.693885, 3.988184, 1.16405], [7.106696, 1.854025, 1.705041], [8.680684, 6.768492, 2.499583], [7.110871, 4.65986, 3.469463], [8.702756, 2.29221, 3.758915], [5.558898, 6.832139, 5.018191], [8.690106, 8.309495, 14.724583], [7.127829, 6.14036, 14.247068], [8.691873, 4.076148, 13.297462], [7.130604, 9.03642, 12.67075], [8.718857, 6.895087, 12.027384], [7.129034, 4.803169, 11.27058], [8.721631, 2.669344, 10.56711], [7.129943, 7.624034, 9.921009], [8.721981, 5.511294, 9.184475], [7.128647, 3.402943, 8.479537], [8.716826, 1.255367, 7.827953], [7.133626, 6.21119, 7.083475], [8.715061, 4.154254, 6.296975], [7.128482, 1.990982, 5.790174], [2.368296, 3.056005, 16.459342]]}, "relaxed_by_dft_angstrom": {"symbols": ["W", "W", "W", "W", "W", "W", "W", "W", "W", "W", "W", "W", "W", "W", "W", "W", "W", "W", "W", "W", "W", "W", "W", "W", "W", "W", "W", "W", "W", "W", "W", "W", "W", "W", "W", "W", "W", "W", "W", "W", "W", "W", "W", "W", "W", "W", "W", "W", "W", "W", "W", "W", "W", "W", "W", "W", "W", "W", "W", "W", "W", "W", "W", "W", "W", "W", "W", "W", "W", "W", "W", "W", "W", "W", "W", "W", "W", "W", "W", "W", "W", "W", "W", "W", "Cu"], "cell": [[9.5064, 0.0, 0.0], [0.0, 7.085652, 0.0], [0.0, 3.306638, 20.520443]], "positions": [[4.547612, 3.713347, 15.592631], [0.761286, 8.095984, 16.821749], [2.359942, 5.849032, 17.177], [0.728384, 3.756235, 18.185252], [2.357184, 8.690546, 18.877534], [0.776936, 6.555161, 19.476751], [2.353221, 4.453637, 20.161625], [0.764302, 6.06333, 0.450268], [2.353022, 3.966189, 1.148395], [0.765692, 1.82577, 1.703706], [2.329001, 6.744568, 2.496665], [0.773385, 4.627162, 3.460595], [2.364654, 2.273168, 3.753303], [8.743373, 6.831487, 5.023737], [2.368737, 8.322792, 14.742062], [0.791445, 6.159606, 14.256982], [2.371952, 4.090688, 13.603564], [0.786063, 9.072426, 12.716463], [2.374595, 6.910547, 12.061877], [0.815163, 4.81625, 11.328529], [2.376531, 2.698806, 10.621959], [0.796537, 7.643583, 9.941353], [2.377444, 5.528983, 9.204581], [0.798751, 3.421974, 8.488733], [2.382143, 1.279335, 7.843873], [0.806942, 6.231176, 7.09816], [2.379521, 4.164932, 6.293652], [0.799442, 2.000092, 5.795601], [7.125862, 3.636344, 15.499104], [3.965422, 8.09225, 16.822834], [5.5576, 5.856327, 17.204534], [3.987754, 3.756763, 18.192373], [5.524443, 8.683548, 18.900045], [3.934139, 6.555304, 19.478864], [5.532617, 4.457706, 20.187595], [3.934748, 6.063175, 0.452415], [5.520752, 3.968051, 1.160516], [3.9365, 1.825194, 1.70519], [5.49928, 6.736276, 2.515544], [3.940828, 4.627391, 3.460772], [5.53237, 2.267798, 3.753095], [2.417628, 6.82892, 5.015458], [5.556252, 8.36048, 14.737014], [3.950339, 6.157694, 14.257835], [5.558217, 4.097097, 13.284044], [3.958849, 9.072848, 12.716673], [5.537495, 6.915825, 12.034212], [3.936946, 4.816646, 11.328385], [5.539291, 2.683588, 10.567698], [3.958911, 7.643977, 9.941986], [5.537315, 5.528678, 9.189234], [3.958794, 3.422264, 8.489114], [5.548292, 1.271421, 7.830842], [3.969073, 6.231985, 7.101519], [5.544683, 4.162659, 6.295225], [3.963892, 2.002278, 5.79597], [0.197044, 3.716718, 15.58208], [7.115509, 8.225902, 16.816789], [8.667844, 5.856896, 17.202514], [7.106726, 3.730895, 18.065718], [8.695338, 8.684355, 18.899489], [7.109348, 6.55607, 19.461734], [8.681093, 4.457293, 20.184173], [7.103021, 6.065223, 0.443621], [8.692347, 3.968152, 1.159418], [7.105574, 1.826485, 1.701157], [8.668983, 6.73684, 2.512917], [7.110633, 4.623493, 3.457536], [8.706121, 2.268211, 3.753137], [5.579221, 6.830794, 5.024885], [8.686842, 8.362026, 14.738028], [7.12391, 6.156479, 14.26467], [8.691442, 4.097416, 13.280704], [7.125145, 9.041317, 12.671593], [8.717616, 6.916034, 12.034391], [7.128511, 4.81752, 11.277215], [8.720434, 2.683412, 10.567383], [7.131157, 7.637794, 9.920995], [8.724617, 5.528665, 9.189036], [7.132252, 3.421197, 8.476696], [8.722622, 1.271037, 7.830542], [7.141306, 6.226372, 7.092756], [8.721327, 4.161855, 6.295323], [7.134501, 2.002876, 5.794684], [2.36754, 3.06867, 16.442327]]}}, {"cell": "Σ5(210) tilt boundary with one Cu", "site": "in place of one W, 0.1 Å from site 4, 12 neighbours at 2.53–3.21 Å and the next at 4.08", "energy_from_the_grain_eV": -1.193, "k_mesh": [4, 5, 2], "energy_eV": -869581.9322840014, "stress_GPa": [[4.1234, -0.0444, -0.2239], [-0.0444, 5.5831, 0.2913], [-0.2239, 0.2913, 0.1744]], "total_site_moment_bohr_magnetons": 0.0, "start_made_by": "relaxation in the learned potential PET-OMat", "start_angstrom": {"symbols": ["W", "W", "W", "Cu", "W", "W", "W", "W", "W", "W", "W", "W", "W", "W", "W", "W", "W", "W", "W", "W", "W", "W", "W", "W", "W", "W", "W", "W", "W", "W", "W", "W", "W", "W", "W", "W", "W", "W", "W", "W", "W", "W", "W", "W", "W", "W", "W", "W", "W", "W", "W", "W", "W", "W", "W", "W", "W", "W", "W", "W", "W", "W", "W", "W", "W", "W", "W", "W", "W", "W", "W", "W", "W", "W", "W", "W", "W", "W", "W", "W", "W", "W", "W", "W"], "cell": [[9.5064, 0.0, 0.0], [0.0, 7.085652, 0.0], [0.0, 3.306638, 20.520443]], "positions": [[4.015041, 3.569915, 15.568493], [0.780647, 7.984444, 16.857564], [2.369678, 5.659556, 16.561617], [0.760333, 3.694812, 18.137862], [2.344282, 8.585893, 18.896086], [0.771851, 6.414706, 19.414141], [2.345556, 4.350613, 20.137569], [0.768207, 5.975311, 0.42151], [2.351754, 3.869526, 1.129005], [0.770218, 1.741123, 1.673818], [2.344407, 6.666552, 2.494452], [0.774393, 4.567944, 3.420347], [2.363632, 2.210317, 3.742752], [8.735368, 6.810978, 5.021715], [2.372172, 8.43545, 14.801201], [0.791351, 6.28056, 14.239999], [2.373765, 4.201812, 13.519692], [0.794126, 9.157495, 12.751264], [2.377186, 7.008618, 12.06809], [0.792556, 4.890061, 11.379098], [2.376252, 2.776013, 10.634298], [0.793465, 7.71925, 9.963609], [2.375332, 5.59106, 9.231035], [0.792169, 3.48167, 8.515047], [2.377994, 1.3302, 7.858176], [0.797148, 6.282815, 7.130127], [2.374914, 4.199971, 6.301233], [0.792004, 2.035587, 5.806251], [7.114929, 3.569915, 15.568493], [3.929726, 8.087982, 16.842989], [5.527593, 5.73962, 17.212252], [3.916991, 3.634931, 18.112105], [5.523418, 8.577898, 18.88815], [3.925569, 6.432161, 19.418878], [5.521407, 4.34129, 20.145751], [3.937264, 5.960551, 0.432305], [5.525051, 3.870949, 1.131824], [3.939507, 1.742182, 1.674872], [5.513533, 6.666315, 2.494857], [3.943005, 4.566041, 3.443928], [5.533847, 2.214773, 3.747311], [2.394601, 6.810978, 5.021715], [5.545204, 8.420463, 14.796987], [3.962197, 6.277864, 14.251366], [5.550348, 4.200974, 13.462217], [3.959494, 9.152984, 12.737447], [5.545369, 7.008967, 12.062255], [3.956948, 4.890449, 11.366302], [5.546665, 2.774286, 10.62644], [3.962462, 7.717584, 9.961832], [5.545756, 5.589358, 9.229035], [3.959744, 3.480484, 8.512647], [5.547326, 1.329134, 7.856136], [3.965001, 6.281577, 7.126835], [5.544551, 4.199596, 6.300833], [3.960447, 2.03428, 5.805072], [0.811785, 3.528564, 15.622315], [7.137968, 8.087982, 16.842989], [8.685508, 5.659556, 16.561617], [7.110075, 3.634931, 18.112105], [8.702554, 8.585893, 18.896086], [7.124533, 6.432161, 19.418878], [8.697258, 4.350613, 20.137569], [7.10555, 5.960551, 0.432305], [8.698348, 3.869526, 1.129005], [7.107329, 1.742182, 1.674872], [8.682659, 6.666552, 2.494452], [7.112181, 4.566041, 3.443928], [8.704062, 2.210317, 3.742752], [5.564985, 6.812406, 5.023734], [8.718235, 8.43545, 14.801201], [7.126905, 6.277864, 14.251366], [8.72693, 4.201812, 13.519692], [7.135157, 9.152984, 12.737447], [8.713552, 7.008618, 12.06809], [7.134564, 4.890449, 11.366302], [8.717078, 2.776013, 10.634298], [7.130868, 7.717584, 9.961832], [8.716179, 5.59106, 9.231035], [7.130994, 3.480484, 8.512647], [8.716658, 1.3302, 7.858176], [7.135695, 6.281577, 7.126835], [8.714188, 4.199971, 6.301233], [7.129961, 2.03428, 5.805072]]}, "relaxed_by_dft_angstrom": {"symbols": ["W", "W", "W", "Cu", "W", "W", "W", "W", "W", "W", "W", "W", "W", "W", "W", "W", "W", "W", "W", "W", "W", "W", "W", "W", "W", "W", "W", "W", "W", "W", "W", "W", "W", "W", "W", "W", "W", "W", "W", "W", "W", "W", "W", "W", "W", "W", "W", "W", "W", "W", "W", "W", "W", "W", "W", "W", "W", "W", "W", "W", "W", "W", "W", "W", "W", "W", "W", "W", "W", "W", "W", "W", "W", "W", "W", "W", "W", "W", "W", "W", "W", "W", "W", "W"], "cell": [[9.5064, 0.0, 0.0], [0.0, 7.085652, 0.0], [0.0, 3.306638, 20.520443]], "positions": [[4.017019, 3.560997, 15.567054], [0.779661, 7.872513, 16.87763], [2.389064, 5.630146, 16.473483], [0.76981, 3.668421, 18.146033], [2.334576, 8.589125, 18.892054], [0.758618, 6.418746, 19.456471], [2.334759, 4.359592, 20.138288], [0.750645, 5.987855, 0.413409], [2.334365, 3.868244, 1.130638], [0.75485, 1.728071, 1.686322], [2.309994, 6.665471, 2.491149], [0.762775, 4.568339, 3.405233], [2.360033, 2.214964, 3.746924], [8.776356, 6.822551, 5.01653], [2.366331, 8.463311, 14.798575], [0.794039, 6.286558, 14.244139], [2.367398, 4.201314, 13.508456], [0.797708, 9.14802, 12.743518], [2.383251, 7.007846, 12.070386], [0.799932, 4.895545, 11.373729], [2.38498, 2.778369, 10.632142], [0.801633, 7.720369, 9.961008], [2.384089, 5.596309, 9.227445], [0.801394, 3.487125, 8.515436], [2.388334, 1.337395, 7.858932], [0.814086, 6.286659, 7.130007], [2.385142, 4.20738, 6.302008], [0.801411, 2.044409, 5.809121], [7.122095, 3.562392, 15.555143], [3.920385, 8.093666, 16.859236], [5.521661, 5.733397, 17.213468], [3.922445, 3.621502, 18.127388], [5.510041, 8.576928, 18.900794], [3.919209, 6.430775, 19.425883], [5.506053, 4.342764, 20.157256], [3.91973, 5.958389, 0.443435], [5.510161, 3.873082, 1.140166], [3.92424, 1.735287, 1.682875], [5.482447, 6.661493, 2.507467], [3.933051, 4.554238, 3.450964], [5.530247, 2.223927, 3.753286], [2.431385, 6.819689, 5.018971], [5.547839, 8.444839, 14.804048], [3.960335, 6.303694, 14.259862], [5.55246, 4.210012, 13.46509], [3.965449, 9.150606, 12.740412], [5.551598, 7.007281, 12.07027], [3.968353, 4.89622, 11.367603], [5.553628, 2.777009, 10.631062], [3.971203, 7.720762, 9.963872], [5.553742, 5.593261, 9.225322], [3.969951, 3.48785, 8.510724], [5.558682, 1.337284, 7.857825], [3.98198, 6.289529, 7.130662], [5.553229, 4.206904, 6.294615], [3.971057, 2.041137, 5.804677], [0.801667, 3.47687, 15.626197], [7.136359, 8.08219, 16.860258], [8.686415, 5.63308, 16.48149], [7.06201, 3.612585, 18.118039], [8.694991, 8.590826, 18.885161], [7.107081, 6.426822, 19.419727], [8.679368, 4.358511, 20.124737], [7.089714, 5.957984, 0.438402], [8.683664, 3.867846, 1.125986], [7.094344, 1.733853, 1.678964], [8.654579, 6.664576, 2.489208], [7.100431, 4.555644, 3.445165], [8.697059, 2.216968, 3.745407], [5.600726, 6.824686, 5.02954], [8.727981, 8.461434, 14.803397], [7.135212, 6.303285, 14.25851], [8.736772, 4.201641, 13.503477], [7.137659, 9.148417, 12.738376], [8.721212, 7.008249, 12.070309], [7.137018, 4.895944, 11.367489], [8.722708, 2.778126, 10.631279], [7.138273, 7.719854, 9.962807], [8.723863, 5.596724, 9.227042], [7.139247, 3.488006, 8.510859], [8.728444, 1.337299, 7.858713], [7.153564, 6.289231, 7.128257], [8.720829, 4.208772, 6.302687], [7.139416, 2.042476, 5.804739]]}}, {"cell": "Σ5(210) tilt boundary with one Cu", "site": "in place of one W, 0.1 Å from site 1, 12 neighbours at 2.54–3.25 Å and the next at 4.07", "energy_from_the_grain_eV": -1.158, "k_mesh": [4, 5, 2], "energy_eV": -869581.8891103588, "stress_GPa": [[3.8678, 0.0165, -0.1046], [0.0165, 6.1216, 0.0148], [-0.1046, 0.0148, 0.6366]], "total_site_moment_bohr_magnetons": 0.0, "start_made_by": "relaxation in the learned potential PET-OMat", "start_angstrom": {"symbols": ["W", "W", "W", "W", "W", "W", "W", "W", "W", "W", "W", "W", "W", "W", "W", "W", "W", "W", "W", "W", "W", "W", "W", "W", "W", "W", "W", "W", "Cu", "W", "W", "W", "W", "W", "W", "W", "W", "W", "W", "W", "W", "W", "W", "W", "W", "W", "W", "W", "W", "W", "W", "W", "W", "W", "W", "W", "W", "W", "W", "W", "W", "W", "W", "W", "W", "W", "W", "W", "W", "W", "W", "W", "W", "W", "W", "W", "W", "W", "W", "W", "W", "W", "W", "W"], "cell": [[9.5064, 0.0, 0.0], [0.0, 7.085652, 0.0], [0.0, 3.306638, 20.520443]], "positions": [[3.971477, 3.559199, 15.535678], [0.771314, 8.144279, 16.818143], [2.358793, 5.780167, 17.12559], [0.770164, 3.683736, 18.071661], [2.354618, 8.603082, 18.881944], [0.769372, 6.469432, 19.415834], [2.352607, 4.371414, 20.133779], [0.766697, 5.991987, 0.420929], [2.356251, 3.891774, 1.12658], [0.768235, 1.760225, 1.664174], [2.344733, 6.681614, 2.489701], [0.773806, 4.578633, 3.427079], [2.365047, 2.21652, 3.735679], [8.734814, 6.805582, 5.013941], [2.376404, 8.391353, 14.77507], [0.781866, 6.23589, 14.276267], [2.381548, 4.16865, 13.466186], [0.792357, 9.118253, 12.725201], [2.376569, 6.970703, 12.070682], [0.793163, 4.861474, 11.360889], [2.377865, 2.7406, 10.624775], [0.793069, 7.684674, 9.958939], [2.376956, 5.563419, 9.221767], [0.791757, 3.455567, 8.508134], [2.378526, 1.306222, 7.851428], [0.796556, 6.260301, 7.121478], [2.375751, 4.182192, 6.297085], [0.791214, 2.018883, 5.797188], [7.149385, 3.598866, 15.523844], [3.958779, 8.144279, 16.818143], [5.535061, 5.794166, 17.084697], [3.919301, 3.683736, 18.071661], [5.523511, 8.606403, 18.877919], [3.943129, 6.469432, 19.415834], [5.532213, 4.369116, 20.105374], [3.938516, 5.991987, 0.420929], [5.526641, 3.890134, 1.121023], [3.941, 1.760225, 1.664174], [5.515857, 6.682356, 2.482184], [3.943779, 4.578633, 3.427079], [5.534687, 2.217231, 3.735625], [2.396185, 6.806769, 5.01815], [5.556363, 8.412794, 14.77461], [3.969635, 6.23589, 14.276267], [5.557283, 4.172322, 13.481796], [3.964694, 9.118253, 12.725201], [5.547849, 6.969573, 12.076704], [3.960749, 4.861474, 11.360889], [5.546758, 2.742054, 10.622712], [3.96266, 7.684674, 9.958939], [5.547383, 5.563869, 9.227827], [3.96138, 3.455567, 8.508134], [5.547802, 1.304959, 7.851349], [3.966539, 6.260301, 7.121478], [5.545055, 4.182761, 6.299274], [3.961593, 2.018883, 5.797188], [0.820892, 3.559199, 15.535678], [7.118247, 8.121487, 16.811487], [8.688924, 5.794166, 17.084697], [7.097933, 3.663241, 18.044328], [8.692124, 8.606403, 18.877919], [7.109451, 6.470013, 19.412215], [8.6794, 4.369116, 20.105374], [7.105807, 5.995158, 0.414327], [8.69226, 3.890134, 1.121023], [7.107818, 1.761083, 1.661343], [8.680008, 6.682356, 2.482184], [7.111993, 4.578066, 3.425343], [8.701806, 2.217231, 3.735625], [5.563956, 6.805582, 5.013941], [8.702844, 8.412794, 14.77461], [7.128951, 6.209882, 14.28244], [8.712213, 4.172322, 13.481796], [7.131726, 9.129767, 12.742932], [8.711688, 6.969573, 12.076704], [7.130156, 4.856258, 11.368553], [8.715371, 2.742054, 10.622712], [7.131065, 7.6876, 9.968701], [8.712928, 5.563869, 9.227827], [7.129769, 3.454622, 8.508674], [8.715649, 1.304959, 7.851349], [7.134748, 6.261131, 7.122112], [8.712846, 4.182761, 6.299274], [7.129604, 2.018131, 5.796731]]}, "relaxed_by_dft_angstrom": {"symbols": ["W", "W", "W", "W", "W", "W", "W", "W", "W", "W", "W", "W", "W", "W", "W", "W", "W", "W", "W", "W", "W", "W", "W", "W", "W", "W", "W", "W", "Cu", "W", "W", "W", "W", "W", "W", "W", "W", "W", "W", "W", "W", "W", "W", "W", "W", "W", "W", "W", "W", "W", "W", "W", "W", "W", "W", "W", "W", "W", "W", "W", "W", "W", "W", "W", "W", "W", "W", "W", "W", "W", "W", "W", "W", "W", "W", "W", "W", "W", "W", "W", "W", "W", "W", "W"], "cell": [[9.5064, 0.0, 0.0], [0.0, 7.085652, 0.0], [0.0, 3.306638, 20.520443]], "positions": [[3.96927, 3.557078, 15.521455], [0.760945, 8.143914, 16.825316], [2.353087, 5.794411, 17.121773], [0.761277, 3.680601, 18.069001], [2.346975, 8.599995, 18.885002], [0.762472, 6.466742, 19.418812], [2.342845, 4.364213, 20.131918], [0.755078, 5.983973, 0.419538], [2.346284, 3.8843, 1.129835], [0.760433, 1.747714, 1.663005], [2.323632, 6.673942, 2.496515], [0.766168, 4.565889, 3.421668], [2.362753, 2.21369, 3.73591], [8.771993, 6.807006, 5.01052], [2.382569, 8.406689, 14.774472], [0.789613, 6.243796, 14.289281], [2.386907, 4.175806, 13.455293], [0.79864, 9.121391, 12.72863], [2.381605, 6.982475, 12.070581], [0.795473, 4.86994, 11.364048], [2.382815, 2.74699, 10.622742], [0.798127, 7.690546, 9.960453], [2.382363, 5.571438, 9.221477], [0.798718, 3.464102, 8.508598], [2.385688, 1.312638, 7.85696], [0.808245, 6.265955, 7.12543], [2.381382, 4.183885, 6.303456], [0.79934, 2.024095, 5.801255], [7.11938, 3.556451, 15.485763], [3.963621, 8.149143, 16.827115], [5.527512, 5.798274, 17.089595], [3.901098, 3.681713, 18.058087], [5.522317, 8.602175, 18.885343], [3.933034, 6.466743, 19.416467], [5.52635, 4.367565, 20.09172], [3.927457, 5.985709, 0.417573], [5.514692, 3.880811, 1.124334], [3.929559, 1.748074, 1.662182], [5.499249, 6.671976, 2.482885], [3.937199, 4.567575, 3.421334], [5.531014, 2.211374, 3.739168], [2.416637, 6.810645, 5.02338], [5.560209, 8.441178, 14.781226], [3.96664, 6.244201, 14.283111], [5.555781, 4.179247, 13.458566], [3.967159, 9.119655, 12.723966], [5.557735, 6.976507, 12.085659], [3.967746, 4.869911, 11.360709], [5.554732, 2.746477, 10.621218], [3.969335, 7.689786, 9.958323], [5.554705, 5.571579, 9.226817], [3.967465, 3.464031, 8.507517], [5.555638, 1.31094, 7.851861], [3.976012, 6.265483, 7.124149], [5.551221, 4.188829, 6.296977], [3.966468, 2.024057, 5.800795], [0.863551, 3.551952, 15.534983], [7.11691, 8.056762, 16.826281], [8.682177, 5.795695, 17.084499], [7.0949, 3.628932, 18.020476], [8.680142, 8.599395, 18.883745], [7.100745, 6.45501, 19.423489], [8.664523, 4.366301, 20.095226], [7.0944, 5.987379, 0.42146], [8.683186, 3.879655, 1.123773], [7.098218, 1.749886, 1.663907], [8.65649, 6.671379, 2.482271], [7.104425, 4.566605, 3.42347], [8.700593, 2.211277, 3.7393], [5.571593, 6.809039, 5.012014], [8.701194, 8.449723, 14.784901], [7.133319, 6.222432, 14.284232], [8.721324, 4.179387, 13.478929], [7.135823, 9.135552, 12.743335], [8.713941, 6.976771, 12.090161], [7.137063, 4.863014, 11.36492], [8.719578, 2.747513, 10.624921], [7.137479, 7.691487, 9.971731], [8.71864, 5.57203, 9.228177], [7.136997, 3.461079, 8.505679], [8.723261, 1.311514, 7.852352], [7.145667, 6.267328, 7.118757], [8.718507, 4.189427, 6.296341], [7.136184, 2.021642, 5.796591]]}}], "run_times": ["r²SCAN equation of state in the DFT code (1 atoms): 12 s on 16 vCPUs (Intel Xeon).", "vibrations with the learned potential PET-OMat (128 atoms): 84 s on 16 vCPUs (AMD EPYC).", "search for sites, and vibrations, with the learned potential PET-OMat, 4 runs (84 to 128 atoms): 99 to 172 s each on 16 vCPUs (AMD EPYC, Intel Xeon).", "r²SCAN relaxation, 10 runs (84 to 128 atoms): 60 to 790 s each on 16 vCPUs (AMD EPYC, Intel Xeon).", "search for the boundary's structure with the learned potential PET-OMat, 3 runs (84 to 108 atoms): 39 to 58 s each on 16 vCPUs (AMD EPYC, Intel Xeon).", "r²SCAN relaxation, 3 runs (96 to 97 atoms): 114 to 222 s each on 60 vCPUs (AMD EPYC)."]}